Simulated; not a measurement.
{"material": "NiB on β-Ga₂O₃(001)", "family": "contacts to zinc oxide and gallium oxide", "design": {"semiconductor": "beta-Ga2O3", "face": "(001)", "contact": "NiB"}, "name": "NiB on β-Ga₂O₃(001)", "semiconductor": "beta-Ga2O3", "semiconductor_face": "(001)", "contact": "NiB", "contact_structure": "relaxed from COD 9008947", "contact_space_group": "Cmcm", "spin": "none, so any magnetic order is left out", "terminating_element": null, "segregated_element": null, "method": "Periodic cells of alternating semiconductor and contact, each with two interfaces and its own orientation of the contact, which takes the strain. The learned potential PET-MAD chose each cell's endings and arrangement. The DFT code then relaxed all but the semiconductor's middle in r²SCAN (PAW, 480 eV). A barrier joins r²SCAN's Fermi level to the bulk's HSE06 band edges through the electrostatic potential in that middle. It and the interface energy are means of the cell's two interfaces. The interface energy is against the bulk semiconductor and the strained contact, whose strain energy is the learned potential's, at the chemical potentials given, which are in the middle of any range that is left free, and against the pure element for any added atoms. That with no reservoir has each cell at the potentials that favour it least, of those that the two crystals allow. A relaxation has settled once its forces are under 0.12 eV/Å and the next step promises under 0.03 eV, or once they are under 0.35 eV/Å and two steps have gained under 0.03 eV.", "check_against_measurements": {"summary": "This method failed its comparison with measurements on such contacts. Against published electron barriers of 28 contacts on ZnO and β-Ga₂O₃, it was 0.57 eV off (root mean square), and 0.28 eV too low on average. The difference between two contacts was 0.75 eV off, which is worse than the 0.25 eV of predicting none, as it makes barriers vary with the metal far more than measured ones do. Compounds and interface energies are unchecked. That comparison came before the search was made to favour stoichiometric faces, and a rerun of most of its cases was still worse than predicting none. The calculated gaps of ZnO and β-Ga₂O₃ are only 2.50 and 4.19 eV, against a measured 3.35 (as quoted in Allen's thesis, University of Canterbury, 2008) and 4.88 (as quoted by Mock et al., Physical Review B 96, 245205, 2017), so hole barriers are probably too low. So these values are this method's, and aren't known to be a real contact's.", "properties": {}}, "notes": ["every interface is clean and at 0 K; the search lets the outer 3 to 4 Å of each crystal mix, which for a reactive metal can take up most or all of the contact, as that may be only 11 Å thick", "the search is short and can miss the lowest arrangement, and the barriers have no image lowering or band bending", "the k-mesh is shifted to leave out the zone's centre, so states at a band's very edge aren't sampled; a negative barrier means that the Fermi level lies in the band, and its size is rough", "in choosing the cells, any more or less O than a stoichiometric face has was priced at whichever end of the semiconductor's range of chemical potentials favours it least"], "caution": "Some of these results are doubtful; see the notes after them.", "electron_barrier_eV": 0.5, "hole_barrier_eV": 3.68, "hse06_band_gap_eV": 4.19, "interface_energy_J_per_m2": 1.25, "interface_energy_with_no_reservoir_J_per_m2": 1.34, "values_are": "means over the cells", "cells_without_a_result": 0, "barrier_standard_error_eV": 0.14, "barrier_standard_error_is": "from the 0.27 eV by which such a contact's cells usually scatter", "chemical_potentials_against_the_elements_eV": {"Ga": -2.61, "O": -1.74, "Ni": -0.25, "B": -0.25}, "cells": [{"contact_face": "(021)", "contact_strains_percent": [5.8, -3.9], "area_angstrom2": 55.9, "formula": "B46Ga48Ni48O72", "electron_barrier_eV": 0.53, "hole_barrier_eV": 3.66, "interface_energy_J_per_m2": 1.19, "k_mesh": [4, 4, 1], "largest_force_eV_per_angstrom": 0.046, "relaxation_settled": true, "thickest_mixed_layer_angstrom": 0.0, "contact_atoms": 94, "contact_atoms_over_3.6_angstrom_from_the_semiconductors": 64, "structure_from_the_learned_potential": {"lattice_angstrom": [[-1.519, 6.128, 0.0], [-9.115, 0.0, 0.0], [-1.011, 2.873, 36.853]], "species": ["Ni", "Ni", "Ni", "Ni", "Ni", "Ni", "Ni", "Ni", "B", "B", "B", "B", "B", "B", "B", "Ni", "Ni", "Ni", "Ni", "Ni", "Ni", "Ni", "Ni", "B", "B", "B", "B", "O", "O", "O", "Ga", "Ga", "Ga", "O", "O", "O", "Ga", "Ga", "Ga", "O", "O", "O", "O", "O", "O", "Ga", "Ga", "Ga", "O", "O", "O", "Ga", "Ga", "Ga", "O", "O", "O", "O", "O", "O", "Ga", "Ga", "Ga", "O", "O", "O", "Ga", "Ga", "Ga", "O", "O", "O", "O", "O", "O", "Ga", "Ga", "Ga", "O", "O", "O", "Ga", "Ga", "Ga", "O", "O", "O", "O", "O", "O", "Ga", "Ga", "Ga", "O", "O", "O", "Ga", "Ga", "Ga", "O", "O", "O", "O", "O", "O", "Ga", "Ga", "Ga", "O", "O", "O", "Ga", "Ga", "Ga", "O", "O", "O", "O", "O", "O", "Ga", "Ga", "Ga", "O", "O", "O", "Ga", "Ga", "Ga", "O", "O", "O", "O", "O", "O", "Ga", "Ga", "Ga", "O", "O", "O", "Ga", "Ga", "Ga", "O", "O", "O", "B", "B", "B", "B", "Ni", "Ni", "Ni", "Ni", "Ni", "Ni", "Ni", "Ni", "B", "B", "B", "B", "B", "B", "B", "Ni", "Ni", "Ni", "Ni", "Ni", "Ni", "Ni", "Ni", "B", "B", "B", "B", "B", "B", "B", "B", "Ni", "Ni", "Ni", "Ni", "Ni", "Ni", "Ni", "Ni", "B", "B", "B", "B", "B", "B", "B", "B", "Ni", "Ni", "Ni", "Ni", "Ni", "Ni", "Ni", "Ni", "B", "B", "B", "B", "B", "B", "B", "B"], "cartesian_positions_angstrom": [[-2.567, 4.38, -15.078], [-5.14, 5.917, -15.116], [-6.259, 1.294, -15.128], [-8.875, 2.789, -15.069], [-9.065, 5.305, -15.011], [-3.926, 2.292, -14.986], [-1.159, 0.738, -14.95], [-6.512, 3.77, -14.848], [-8.212, 1.026, -14.085], [-4.483, 4.132, -14.066], [-7.113, 5.553, -14.054], [-1.624, 3.021, -13.766], [-4.7, 0.901, -13.593], [-3.568, 5.631, -13.473], [-7.328, 2.411, -13.403], [-1.532, 5.641, -13.117], [-2.762, 1.329, -13.035], [-5.344, 2.659, -12.817], [-6.687, 0.526, -12.816], [-5.526, 5.182, -12.736], [-9.409, 1.992, -12.724], [-8.03, 4.148, -12.747], [-3.128, 3.84, -12.594], [-1.04, 3.888, -12.216], [-1.431, 0.298, -11.93], [-4.529, 1.011, -11.891], [-9.268, 5.291, -11.618], [-4.558, 0.375, -10.701], [-7.62, 0.058, -10.6], [-1.503, 0.174, -10.598], [-4.565, 3.408, -10.399], [-7.611, 3.442, -10.402], [-1.524, 3.368, -10.194], [-6.123, 2.413, -9.902], [-9.076, 2.349, -9.884], [-3.054, 2.4, -9.79], [-6.089, 0.557, -9.373], [-3.035, 0.537, -9.362], [-9.115, 0.52, -9.344], [-4.585, 4.73, -8.948], [-7.573, 4.735, -8.929], [-1.526, 4.705, -8.824], [-4.566, 0.639, -8.093], [-7.59, 0.636, -8.076], [-1.521, 0.632, -8.066], [-6.08, 4.808, -7.485], [-3.038, 4.818, -7.424], [-9.114, 4.826, -7.426], [-9.118, 2.928, -7.136], [-6.073, 2.923, -7.144], [-3.039, 2.932, -7.095], [-4.559, 1.97, -6.767], [-7.595, 1.985, -6.766], [-1.52, 1.975, -6.754], [-1.517, 5.198, -6.274], [-7.589, 5.167, -6.298], [-4.568, 5.174, -6.302], [-7.595, 1.474, -5.029], [-4.559, 1.466, -5.026], [-1.519, 1.464, -5.02], [-1.519, 4.751, -4.484], [-7.596, 4.751, -4.484], [-4.557, 4.751, -4.484], [-9.115, 3.757, -4.196], [-6.076, 3.757, -4.196], [-3.038, 3.757, -4.196], [-9.115, 1.848, -3.866], [-6.076, 1.848, -3.866], [-3.038, 1.848, -3.866], [-1.519, 6.085, -3.178], [-7.596, 6.085, -3.178], [-4.557, 6.085, -3.178], [-7.596, 2.013, -2.462], [-4.557, 2.013, -2.462], [-1.519, 2.013, -2.462], [-7.596, 0.123, -1.775], [-4.557, 0.123, -1.775], [-1.519, 0.123, -1.775], [-9.115, 4.341, -1.445], [-6.076, 4.341, -1.445], [-3.038, 4.341, -1.445], [-7.596, 3.348, -1.156], [-4.557, 3.348, -1.156], [-1.519, 3.348, -1.156], [-9.115, 0.476, -0.616], [-6.076, 0.476, -0.616], [-3.038, 0.476, -0.616], [-7.596, 2.88, 0.616], [-4.557, 2.88, 0.616], [-1.519, 2.88, 0.616], [-9.115, 0.008, 1.156], [-6.076, 0.008, 1.156], [-3.038, 0.008, 1.156], [-9.115, 5.143, 1.445], [-6.076, 5.143, 1.445], [-3.038, 5.143, 1.445], [-9.115, 3.233, 1.775], [-6.076, 3.233, 1.775], [-3.038, 3.233, 1.775], [-9.115, 1.343, 2.462], [-6.076, 1.343, 2.462], [-3.038, 1.343, 2.462], [-7.596, 3.399, 3.178], [-4.557, 3.399, 3.178], [-1.519, 3.399, 3.178], [-7.596, 1.509, 3.866], [-4.557, 1.509, 3.866], [-1.519, 1.509, 3.866], [-9.115, 5.727, 4.196], [-6.076, 5.727, 4.196], [-3.038, 5.727, 4.196], [-7.596, 4.734, 4.484], [-4.557, 4.734, 4.484], [-1.519, 4.734, 4.484], [-9.116, 1.883, 5.027], [-6.076, 1.895, 5.019], [-3.037, 1.889, 5.029], [-7.596, 4.281, 6.271], [-4.546, 4.314, 6.305], [-1.531, 4.319, 6.298], [-6.074, 1.382, 6.752], [-9.114, 1.37, 6.764], [-3.037, 1.387, 6.77], [-4.557, 0.423, 7.098], [-7.59, 0.421, 7.115], [-1.522, 0.436, 7.151], [-9.118, 4.652, 7.42], [-6.075, 4.664, 7.423], [-3.036, 4.679, 7.492], [-9.125, 2.721, 8.068], [-6.07, 2.724, 8.066], [-3.032, 2.719, 8.096], [-7.588, 4.769, 8.817], [-1.541, 4.749, 8.934], [-4.534, 4.759, 8.958], [-7.596, 2.832, 9.341], [-4.56, 2.826, 9.368], [-1.514, 2.795, 9.374], [-4.53, 0.957, 9.799], [-7.636, 1.0, 9.83], [-1.479, 0.946, 9.92], [-7.594, 6.13, 10.156], [-1.496, 6.057, 10.395], [-4.548, 6.079, 10.426], [-9.105, 3.25, 10.592], [-6.09, 3.172, 10.606], [-3.041, 3.01, 10.702], [-8.965, 4.166, 11.576], [-3.125, 2.431, 11.908], [-6.125, 2.974, 11.928], [-8.11, 5.547, 12.102], [-6.108, 5.814, 12.723], [-10.154, 5.4, 12.772], [-3.54, 4.441, 12.797], [-7.157, 1.349, 12.851], [-2.28, 0.795, 12.856], [-0.876, 2.887, 12.856], [-4.745, 2.192, 13.095], [-7.54, 3.849, 13.116], [-0.264, 1.006, 13.431], [-5.527, 3.976, 13.484], [-2.836, 2.568, 13.626], [-7.972, 5.846, 13.828], [-1.956, 4.027, 14.092], [-4.661, 5.48, 14.099], [-8.446, 2.363, 14.108], [-2.582, 5.818, 14.884], [-9.061, 4.322, 15.008], [-6.406, 2.723, 15.015], [-3.63, 1.186, 15.058], [-3.953, 3.689, 15.148], [-7.786, 0.647, 15.159], [-1.264, 2.182, 15.186], [-6.543, 5.223, 15.164], [-4.529, 5.532, 15.901], [-1.92, 4.032, 15.902], [-8.384, 2.496, 15.902], [-5.744, 0.893, 15.712], [-2.114, 0.832, 16.448], [-10.144, 5.454, 16.436], [-7.46, 3.899, 16.423], [-4.849, 2.308, 16.366], [-5.396, 4.214, 17.222], [-2.761, 2.694, 17.226], [-9.21, 1.178, 17.258], [-8.063, 5.764, 17.19], [-9.452, 3.667, 17.412], [-6.776, 2.118, 17.399], [-4.124, 0.59, 17.408], [-2.976, 5.192, 17.399], [-2.068, 0.922, 18.214], [-10.054, 5.522, 18.204], [-7.377, 3.986, 18.181], [-4.724, 2.453, 18.165], [-1.187, 2.348, 18.725], [-7.625, 0.804, 18.703], [-6.491, 5.415, 18.69], [-3.836, 3.886, 18.735], [-4.438, 5.756, 19.506], [-1.768, 4.212, 19.515], [-8.235, 2.665, 19.458], [-5.587, 1.15, 19.507], [-8.461, 5.155, 19.654], [-5.806, 3.645, 19.665], [-3.161, 2.129, 19.678], [-0.496, 0.575, 19.748], [-1.106, 2.422, 20.503], [-7.548, 0.867, 20.472], [-6.442, 5.504, 20.452], [-3.709, 4.045, 20.519], [-9.288, 3.837, 20.987], [-6.641, 2.305, 20.978], [-4.045, 0.812, 20.993], [-2.831, 5.452, 21.234]]}, "structure_relaxed_in_r2scan": {"lattice_angstrom": [[-1.519, 6.128, 0.0], [-9.115, 0.0, 0.0], [-1.028, 2.8, 36.845]], "species": ["Ni", "Ni", "Ni", "Ni", "Ni", "Ni", "Ni", "Ni", "B", "B", "B", "B", "B", "B", "B", "Ni", "Ni", "Ni", "Ni", "Ni", "Ni", "Ni", "Ni", "B", "B", "B", "B", "O", "O", "O", "Ga", "Ga", "Ga", "O", "O", "O", "Ga", "Ga", "Ga", "O", "O", "O", "O", "O", "O", "Ga", "Ga", "Ga", "O", "O", "O", "Ga", "Ga", "Ga", "O", "O", "O", "O", "O", "O", "Ga", "Ga", "Ga", "O", "O", "O", "Ga", "Ga", "Ga", "O", "O", "O", "O", "O", "O", "Ga", "Ga", "Ga", "O", "O", "O", "Ga", "Ga", "Ga", "O", "O", "O", "O", "O", "O", "Ga", "Ga", "Ga", "O", "O", "O", "Ga", "Ga", "Ga", "O", "O", "O", "O", "O", "O", "Ga", "Ga", "Ga", "O", "O", "O", "Ga", "Ga", "Ga", "O", "O", "O", "O", "O", "O", "Ga", "Ga", "Ga", "O", "O", "O", "Ga", "Ga", "Ga", "O", "O", "O", "O", "O", "O", "Ga", "Ga", "Ga", "O", "O", "O", "Ga", "Ga", "Ga", "O", "O", "O", "B", "B", "B", "B", "Ni", "Ni", "Ni", "Ni", "Ni", "Ni", "Ni", "Ni", "B", "B", "B", "B", "B", "B", "B", "Ni", "Ni", "Ni", "Ni", "Ni", "Ni", "Ni", "Ni", "B", "B", "B", "B", "B", "B", "B", "B", "Ni", "Ni", "Ni", "Ni", "Ni", "Ni", "Ni", "Ni", "B", "B", "B", "B", "B", "B", "B", "B", "Ni", "Ni", "Ni", "Ni", "Ni", "Ni", "Ni", "Ni", "B", "B", "B", "B", "B", "B", "B", "B"], "cartesian_positions_angstrom": [[-2.542, 4.41, -15.071], [-5.104, 5.944, -15.094], [-6.244, 1.316, -15.154], [-8.872, 2.832, -15.093], [-9.085, 5.322, -15.004], [-3.913, 2.325, -14.933], [-1.153, 0.756, -14.93], [-6.493, 3.781, -14.827], [-8.239, 1.052, -14.128], [-4.481, 4.142, -14.052], [-7.119, 5.561, -14.071], [-1.634, 3.0, -13.817], [-4.721, 0.908, -13.584], [-3.553, 5.64, -13.45], [-7.315, 2.423, -13.447], [-1.514, 5.668, -13.087], [-2.765, 1.323, -13.028], [-5.331, 2.682, -12.803], [-6.74, 0.539, -12.881], [-5.541, 5.196, -12.727], [-9.436, 1.996, -12.774], [-8.037, 4.153, -12.725], [-3.099, 3.831, -12.589], [-1.014, 3.875, -12.237], [-1.418, 0.349, -11.916], [-4.497, 1.022, -11.882], [-9.225, 5.34, -11.642], [-4.551, 0.381, -10.682], [-7.626, 0.024, -10.547], [-1.503, 0.184, -10.574], [-4.572, 3.405, -10.415], [-7.614, 3.424, -10.412], [-1.53, 3.376, -10.214], [-6.125, 2.414, -9.856], [-9.084, 2.367, -9.822], [-3.058, 2.416, -9.753], [-6.089, 0.552, -9.385], [-3.034, 0.544, -9.372], [-9.116, 0.529, -9.349], [-4.58, 4.735, -8.916], [-7.57, 4.735, -8.89], [-1.531, 4.706, -8.797], [-4.565, 0.645, -8.081], [-7.59, 0.641, -8.06], [-1.523, 0.641, -8.051], [-6.08, 4.818, -7.491], [-3.041, 4.828, -7.435], [-9.111, 4.836, -7.437], [-9.117, 2.946, -7.082], [-6.073, 2.939, -7.091], [-3.042, 2.948, -7.05], [-4.559, 1.973, -6.772], [-7.595, 1.988, -6.77], [-1.52, 1.984, -6.758], [-1.517, 5.204, -6.259], [-7.589, 5.177, -6.28], [-4.567, 5.179, -6.285], [-7.595, 1.489, -5.016], [-4.559, 1.481, -5.015], [-1.519, 1.482, -5.009], [-1.519, 4.751, -4.484], [-7.596, 4.751, -4.484], [-4.557, 4.751, -4.484], [-9.115, 3.757, -4.196], [-6.076, 3.757, -4.196], [-3.038, 3.757, -4.196], [-9.115, 1.848, -3.866], [-6.076, 1.848, -3.866], [-3.038, 1.848, -3.866], [-1.519, 6.085, -3.178], [-7.596, 6.085, -3.178], [-4.557, 6.085, -3.178], [-7.596, 2.013, -2.462], [-4.557, 2.013, -2.462], [-1.519, 2.013, -2.462], [-7.596, 0.123, -1.775], [-4.557, 0.123, -1.775], [-1.519, 0.123, -1.775], [-9.115, 4.341, -1.445], [-6.076, 4.341, -1.445], [-3.038, 4.341, -1.445], [-7.596, 3.348, -1.156], [-4.557, 3.348, -1.156], [-1.519, 3.348, -1.156], [-9.115, 0.476, -0.616], [-6.076, 0.476, -0.616], [-3.038, 0.476, -0.616], [-7.596, 2.88, 0.616], [-4.557, 2.88, 0.616], [-1.519, 2.88, 0.616], [-9.115, 0.008, 1.156], [-6.076, 0.008, 1.156], [-3.038, 0.008, 1.156], [-9.115, 5.143, 1.445], [-6.076, 5.143, 1.445], [-3.038, 5.143, 1.445], [-9.115, 3.233, 1.775], [-6.076, 3.233, 1.775], [-3.038, 3.233, 1.775], [-9.115, 1.343, 2.462], [-6.076, 1.343, 2.462], [-3.038, 1.343, 2.462], [-7.596, 3.399, 3.178], [-4.557, 3.399, 3.178], [-1.519, 3.399, 3.178], [-7.596, 1.509, 3.866], [-4.557, 1.509, 3.866], [-1.519, 1.509, 3.866], [-9.115, 5.727, 4.196], [-6.076, 5.727, 4.196], [-3.038, 5.727, 4.196], [-7.596, 4.734, 4.484], [-4.557, 4.734, 4.484], [-1.519, 4.734, 4.484], [-9.116, 1.869, 5.013], [-6.075, 1.879, 5.007], [-3.037, 1.875, 5.015], [-7.591, 4.278, 6.256], [-4.545, 4.31, 6.287], [-1.529, 4.312, 6.28], [-6.074, 1.38, 6.758], [-9.112, 1.37, 6.768], [-3.037, 1.389, 6.776], [-4.554, 0.414, 7.055], [-7.589, 0.408, 7.062], [-1.522, 0.425, 7.097], [-9.118, 4.648, 7.428], [-6.068, 4.659, 7.437], [-3.035, 4.676, 7.5], [-9.122, 2.722, 8.049], [-6.065, 2.718, 8.057], [-3.03, 2.719, 8.084], [-7.58, 4.78, 8.789], [-1.537, 4.758, 8.893], [-4.535, 4.759, 8.927], [-7.591, 2.838, 9.347], [-4.556, 2.826, 9.386], [-1.509, 2.802, 9.379], [-4.523, 0.948, 9.771], [-7.631, 0.997, 9.767], [-1.473, 0.946, 9.873], [-7.591, 6.136, 10.167], [-1.488, 6.081, 10.402], [-4.536, 6.094, 10.458], [-9.098, 3.289, 10.539], [-6.089, 3.168, 10.592], [-3.032, 3.011, 10.675], [-9.01, 4.134, 11.598], [-3.098, 2.456, 11.911], [-6.129, 2.972, 11.932], [-8.143, 5.561, 12.082], [-6.136, 5.831, 12.76], [-10.165, 5.402, 12.753], [-3.518, 4.437, 12.784], [-7.133, 1.355, 12.893], [-2.29, 0.784, 12.859], [-0.826, 2.893, 12.925], [-4.73, 2.214, 13.084], [-7.565, 3.837, 13.087], [-0.262, 1.017, 13.477], [-5.538, 3.971, 13.46], [-2.812, 2.575, 13.621], [-8.027, 5.798, 13.809], [-1.952, 4.034, 14.127], [-4.657, 5.48, 14.088], [-8.405, 2.356, 14.151], [-2.599, 5.821, 14.87], [-9.047, 4.316, 15.008], [-6.414, 2.722, 14.99], [-3.645, 1.168, 15.007], [-3.994, 3.683, 15.126], [-7.782, 0.623, 15.184], [-1.284, 2.174, 15.214], [-6.584, 5.216, 15.163], [-4.548, 5.53, 15.898], [-1.934, 4.038, 15.911], [-8.375, 2.483, 15.92], [-5.734, 0.907, 15.761], [-2.143, 0.815, 16.447], [-10.156, 5.432, 16.448], [-7.463, 3.879, 16.429], [-4.842, 2.306, 16.371], [-5.4, 4.205, 17.21], [-2.773, 2.693, 17.226], [-9.218, 1.162, 17.252], [-8.055, 5.749, 17.199], [-9.474, 3.645, 17.427], [-6.783, 2.089, 17.394], [-4.144, 0.562, 17.393], [-3.002, 5.171, 17.425], [-2.081, 0.91, 18.205], [-10.057, 5.506, 18.2], [-7.382, 3.969, 18.175], [-4.73, 2.439, 18.155], [-1.2, 2.318, 18.735], [-7.634, 0.776, 18.703], [-6.494, 5.379, 18.698], [-3.846, 3.856, 18.736], [-4.443, 5.732, 19.511], [-1.78, 4.193, 19.52], [-8.228, 2.64, 19.447], [-5.576, 1.117, 19.478], [-8.474, 5.121, 19.657], [-5.805, 3.598, 19.664], [-3.185, 2.088, 19.679], [-0.522, 0.537, 19.735], [-1.125, 2.39, 20.497], [-7.548, 0.842, 20.456], [-6.432, 5.467, 20.454], [-3.729, 4.0, 20.508], [-9.309, 3.794, 20.966], [-6.645, 2.247, 20.976], [-4.042, 0.761, 20.996], [-2.846, 5.394, 21.185]]}}, {"contact_face": "(110)", "contact_strains_percent": [3.8, 2.5], "area_angstrom2": 74.5, "formula": "B58Ga64Ni60O96", "electron_barrier_eV": 0.57, "hole_barrier_eV": 3.61, "interface_energy_J_per_m2": 1.28, "rough_electron_barriers_at_the_semiconductors_upper_and_lower_faces_from_the_field_in_its_middle_eV": [0.93, 0.22], "k_mesh": [4, 2, 1], "largest_force_eV_per_angstrom": 0.049, "relaxation_settled": true, "thickest_mixed_layer_angstrom": 0.0, "contact_atoms": 118, "contact_atoms_over_3.6_angstrom_from_the_semiconductors": 80, "structure_from_the_learned_potential": {"lattice_angstrom": [[-6.077, 0.0, 0.0], [0.0, -12.256, 0.0], [-0.282, 4.237, 36.323]], "species": ["B", "B", "B", "B", "B", "B", "B", "B", "B", "B", "B", "B", "Ni", "Ni", "Ni", "Ni", "Ni", "Ni", "Ni", "Ni", "Ni", "Ni", "Ni", "Ni", "B", "B", "B", "B", "O", "O", "O", "O", "Ga", "Ga", "Ga", "Ga", "O", "O", "O", "O", "Ga", "Ga", "Ga", "Ga", "O", "O", "O", "O", "O", "O", "O", "O", "Ga", "Ga", "Ga", "Ga", "O", "O", "O", "O", "Ga", "Ga", "Ga", "Ga", "O", "O", "O", "O", "O", "O", "O", "O", "Ga", "Ga", "Ga", "Ga", "O", "O", "O", "O", "Ga", "Ga", "Ga", "Ga", "O", "O", "O", "O", "O", "O", "O", "O", "Ga", "Ga", "Ga", "Ga", "O", "O", "O", "O", "Ga", "Ga", "Ga", "Ga", "O", "O", "O", "O", "O", "O", "O", "O", "Ga", "Ga", "Ga", "Ga", "O", "O", "O", "O", "Ga", "Ga", "Ga", "Ga", "O", "O", "O", "O", "O", "O", "O", "O", "Ga", "Ga", "Ga", "Ga", "O", "O", "O", "O", "Ga", "Ga", "Ga", "Ga", "O", "O", "O", "O", "O", "O", "O", "O", "Ga", "Ga", "Ga", "Ga", "O", "O", "O", "O", "Ga", "Ga", "Ga", "Ga", "O", "O", "O", "O", "O", "O", "O", "O", "Ga", "Ga", "Ga", "Ga", "O", "O", "O", "O", "Ga", "Ga", "Ga", "Ga", "O", "O", "O", "O", "B", "B", "B", "B", "B", "B", "Ni", "Ni", "Ni", "Ni", "Ni", "Ni", "Ni", "Ni", "Ni", "Ni", "Ni", "Ni", "B", "B", "B", "B", "B", "B", "B", "B", "B", "B", "B", "B", "Ni", "Ni", "Ni", "Ni", "Ni", "Ni", "Ni", "Ni", "Ni", "Ni", "Ni", "Ni", "B", "B", "B", "B", "B", "B", "B", "B", "B", "B", "B", "B", "Ni", "Ni", "Ni", "Ni", "Ni", "Ni", "Ni", "Ni", "Ni", "Ni", "Ni", "Ni", "B", "B", "B", "B", "B", "B", "B", "B", "B", "B", "B", "B", "Ni", "Ni", "Ni", "Ni", "Ni", "Ni", "Ni", "Ni", "Ni", "Ni", "Ni", "Ni"], "cartesian_positions_angstrom": [[-1.214, -8.173, -14.397], [-4.252, -8.173, -14.397], [-1.254, -12.237, -14.253], [-4.292, -12.237, -14.253], [-1.217, -3.992, -14.231], [-4.256, -3.992, -14.231], [-2.752, -9.115, -13.976], [-5.79, -9.115, -13.976], [-5.747, -4.999, -13.908], [-2.709, -4.999, -13.908], [-2.754, -0.948, -13.832], [-5.792, -0.948, -13.832], [-5.744, -7.115, -13.378], [-2.705, -7.115, -13.378], [-2.8, -11.084, -13.244], [-5.838, -11.084, -13.244], [-2.759, -2.985, -13.201], [-5.798, -2.985, -13.201], [-1.173, -5.173, -12.638], [-4.211, -5.173, -12.638], [-1.201, -1.028, -12.489], [-4.239, -1.028, -12.489], [-1.244, -9.068, -12.479], [-4.282, -9.068, -12.479], [-4.354, -11.089, -11.847], [-1.316, -11.089, -11.847], [-1.079, -7.16, -11.842], [-4.117, -7.16, -11.842], [-0.85, -6.18, -10.934], [-3.888, -6.18, -10.934], [-4.437, -11.795, -10.69], [-1.398, -11.795, -10.69], [-3.117, -2.66, -10.598], [-0.079, -2.66, -10.598], [-4.483, -8.912, -10.119], [-1.445, -8.912, -10.119], [-1.616, -3.752, -10.086], [-4.654, -3.752, -10.086], [-5.995, -9.839, -9.537], [-2.957, -9.839, -9.536], [-6.013, -11.72, -9.343], [-2.974, -11.719, -9.343], [-4.591, -5.498, -9.32], [-1.552, -5.498, -9.32], [-6.063, -1.39, -9.017], [-3.026, -1.389, -9.017], [-4.607, -7.504, -8.788], [-1.57, -7.505, -8.788], [-3.066, -5.435, -8.168], [-0.028, -5.435, -8.168], [-4.521, -11.658, -8.038], [-1.483, -11.657, -8.038], [-1.502, -1.332, -7.505], [-4.541, -1.332, -7.504], [-0.016, -7.443, -7.406], [-3.055, -7.443, -7.405], [-4.554, -3.235, -7.259], [-1.516, -3.235, -7.259], [-0.016, -9.304, -6.967], [-3.054, -9.304, -6.967], [-4.572, -10.302, -6.739], [-1.534, -10.301, -6.739], [0.003, -4.113, -6.773], [-3.036, -4.113, -6.773], [-4.567, -6.983, -6.268], [-3.024, -1.056, -6.327], [-1.529, -6.983, -6.268], [0.014, -1.056, -6.327], [-4.56, -10.833, -5.009], [-3.038, -4.628, -5.048], [-1.522, -10.833, -5.009], [0.0, -4.628, -5.048], [-4.557, -7.505, -4.484], [-3.038, -1.377, -4.484], [-1.519, -7.505, -4.484], [0.0, -1.377, -4.484], [-4.557, -2.371, -4.196], [-3.038, -8.498, -4.196], [-1.519, -2.371, -4.196], [0.0, -8.498, -4.196], [-4.557, -4.28, -3.866], [-3.038, -10.408, -3.866], [-1.519, -4.28, -3.866], [0.0, -10.408, -3.866], [-4.557, -6.171, -3.178], [-3.038, -0.043, -3.178], [-1.519, -6.171, -3.178], [0.0, -0.043, -3.178], [-4.557, -10.242, -2.462], [-3.038, -4.115, -2.462], [-1.519, -10.242, -2.462], [0.0, -4.115, -2.462], [-4.557, -12.133, -1.775], [-3.038, -6.005, -1.775], [-1.519, -12.133, -1.775], [0.0, -6.005, -1.775], [-4.557, -1.787, -1.445], [-3.038, -7.915, -1.445], [-1.519, -1.787, -1.445], [0.0, -7.915, -1.445], [-4.557, -8.908, -1.156], [-3.038, -2.78, -1.156], [-1.519, -8.908, -1.156], [0.0, -2.78, -1.156], [-4.557, -5.652, -0.616], [-3.038, -11.78, -0.616], [-1.519, -5.652, -0.616], [0.0, -11.78, -0.616], [-4.557, -9.376, 0.616], [-3.038, -3.248, 0.616], [-1.519, -9.376, 0.616], [0.0, -3.248, 0.616], [-4.557, -6.119, 1.156], [-3.038, -12.247, 1.156], [-1.519, -6.119, 1.156], [0.0, -12.247, 1.156], [-4.557, -0.985, 1.445], [-3.038, -7.113, 1.445], [-1.519, -0.985, 1.445], [0.0, -7.113, 1.445], [-4.557, -2.894, 1.775], [-3.038, -9.022, 1.775], [-1.519, -2.894, 1.775], [0.0, -9.022, 1.775], [-4.557, -4.785, 2.462], [-3.038, -10.913, 2.462], [-1.519, -4.785, 2.462], [0.0, -10.913, 2.462], [-4.557, -8.857, 3.178], [-3.038, -2.729, 3.178], [-1.519, -8.857, 3.178], [0.0, -2.729, 3.178], [-4.557, -10.747, 3.866], [-3.038, -4.619, 3.866], [-1.519, -10.747, 3.866], [0.0, -4.619, 3.866], [-4.557, -0.401, 4.196], [-3.038, -6.529, 4.196], [-1.519, -0.401, 4.196], [0.0, -6.529, 4.196], [-4.557, -7.522, 4.484], [-3.038, -1.394, 4.484], [-1.519, -7.522, 4.484], [0.0, -1.394, 4.484], [-4.557, -4.262, 5.031], [-3.038, -10.351, 5.019], [-1.519, -4.261, 5.031], [0.0, -10.352, 5.019], [-4.557, -7.907, 6.314], [-3.038, -1.876, 6.257], [-1.519, -7.908, 6.314], [-0.001, -1.876, 6.257], [-6.075, -10.859, 6.757], [-3.037, -10.859, 6.757], [-1.518, -4.755, 6.775], [-4.556, -4.755, 6.775], [-4.556, -11.831, 7.081], [-1.518, -11.831, 7.08], [0.001, -5.684, 7.185], [-3.037, -5.683, 7.185], [-1.519, -1.487, 7.405], [-4.558, -1.487, 7.404], [-3.038, -7.563, 7.486], [-0.0, -7.563, 7.486], [-6.076, -9.516, 8.074], [-3.038, -9.516, 8.075], [-1.519, -3.434, 8.102], [-4.557, -3.433, 8.103], [0.001, -1.359, 8.775], [-3.04, -1.359, 8.775], [-4.558, -7.477, 8.974], [-1.519, -7.477, 8.975], [-1.519, -9.396, 9.361], [-4.557, -9.396, 9.361], [0.0, -3.333, 9.387], [-3.037, -3.333, 9.387], [-1.518, -11.253, 9.809], [-4.556, -11.253, 9.808], [-3.037, -5.141, 10.03], [-6.076, -5.141, 10.03], [0.001, -0.025, 10.128], [-3.037, -0.025, 10.128], [-4.557, -6.182, 10.525], [-1.518, -6.182, 10.525], [-4.556, -2.848, 10.602], [-1.517, -2.848, 10.603], [-3.037, -9.166, 10.652], [0.001, -9.166, 10.652], [-4.559, -1.855, 11.557], [-1.52, -1.855, 11.558], [-3.037, -9.203, 11.977], [-6.075, -9.203, 11.977], [-3.039, -0.983, 12.001], [-6.078, -0.983, 12.001], [-3.039, -7.176, 12.7], [-6.078, -7.176, 12.7], [-6.078, -11.232, 12.798], [-3.04, -11.232, 12.798], [-6.073, -2.879, 12.861], [-3.036, -2.879, 12.861], [-1.52, -9.232, 13.392], [-4.558, -9.232, 13.392], [-1.519, -5.169, 13.468], [-4.557, -5.169, 13.468], [-1.518, -0.983, 13.537], [-4.556, -0.983, 13.537], [-1.52, -7.172, 14.06], [-4.558, -7.172, 14.06], [-1.52, -11.216, 14.133], [-4.558, -11.216, 14.133], [-1.518, -3.186, 14.142], [-4.556, -3.186, 14.143], [0.001, -4.157, 14.425], [-3.037, -4.157, 14.425], [-6.077, -8.136, 14.502], [-3.039, -8.136, 14.502], [-3.037, 0.03, 14.577], [-6.075, 0.03, 14.577], [-3.033, -2.027, 15.316], [-3.037, -6.13, 15.273], [-3.039, -10.168, 15.286], [-6.071, -2.027, 15.316], [-6.075, -6.13, 15.273], [-6.077, -10.168, 15.286], [-4.557, -8.159, 15.987], [-4.552, 0.031, 16.033], [-4.551, -4.086, 16.019], [-1.519, -8.159, 15.987], [-1.513, 0.031, 16.033], [-1.513, -4.086, 16.019], [-4.557, -10.184, 16.785], [-4.55, -2.034, 16.761], [-4.557, -6.129, 16.763], [-1.519, -10.184, 16.785], [-1.511, -2.034, 16.761], [-1.518, -6.129, 16.762], [-3.036, -11.121, 17.163], [-3.029, -2.98, 17.145], [-3.039, -7.062, 17.143], [-6.074, -11.121, 17.163], [-6.068, -2.98, 17.145], [-6.078, -7.062, 17.143], [-3.027, -0.906, 17.882], [-3.031, -5.011, 17.872], [-3.04, -9.079, 17.891], [-6.066, -0.906, 17.882], [-6.07, -5.011, 17.872], [-6.078, -9.079, 17.891], [-4.561, -7.075, 18.653], [-4.549, -11.132, 18.665], [-4.542, -2.97, 18.623], [-1.523, -7.075, 18.653], [-1.511, -11.132, 18.665], [-1.504, -2.97, 18.623], [-4.562, -9.086, 19.41], [-4.541, -0.898, 19.369], [-4.553, -5.017, 19.356], [-1.524, -9.086, 19.41], [-1.503, -0.898, 19.369], [-1.515, -5.017, 19.356], [-3.042, -10.02, 19.79], [-3.017, -1.838, 19.747], [-3.042, -5.963, 19.744], [-6.08, -10.02, 19.79], [-6.056, -1.838, 19.747], [-6.08, -5.963, 19.744], [-3.028, -12.055, 20.547], [-3.017, -3.904, 20.454], [-3.052, -7.991, 20.562], [-6.066, -12.055, 20.547], [-6.055, -3.904, 20.454], [-6.09, -7.991, 20.562], [-4.574, -5.962, 21.22], [-4.565, -10.02, 21.282], [-4.523, -1.853, 21.192], [-1.536, -5.962, 21.22], [-1.526, -10.02, 21.282], [-1.485, -1.853, 21.192]]}, "structure_relaxed_in_r2scan": {"lattice_angstrom": [[-6.077, 0.0, 0.0], [0.0, -12.256, 0.0], [-0.31, 4.217, 36.343]], "species": ["B", "B", "B", "B", "B", "B", "B", "B", "B", "B", "B", "B", "Ni", "Ni", "Ni", "Ni", "Ni", "Ni", "Ni", "Ni", "Ni", "Ni", "Ni", "Ni", "B", "B", "B", "B", "O", "O", "O", "O", "Ga", "Ga", "Ga", "Ga", "O", "O", "O", "O", "Ga", "Ga", "Ga", "Ga", "O", "O", "O", "O", "O", "O", "O", "O", "Ga", "Ga", "Ga", "Ga", "O", "O", "O", "O", "Ga", "Ga", "Ga", "Ga", "O", "O", "O", "O", "O", "O", "O", "O", "Ga", "Ga", "Ga", "Ga", "O", "O", "O", "O", "Ga", "Ga", "Ga", "Ga", "O", "O", "O", "O", "O", "O", "O", "O", "Ga", "Ga", "Ga", "Ga", "O", "O", "O", "O", "Ga", "Ga", "Ga", "Ga", "O", "O", "O", "O", "O", "O", "O", "O", "Ga", "Ga", "Ga", "Ga", "O", "O", "O", "O", "Ga", "Ga", "Ga", "Ga", "O", "O", "O", "O", "O", "O", "O", "O", "Ga", "Ga", "Ga", "Ga", "O", "O", "O", "O", "Ga", "Ga", "Ga", "Ga", "O", "O", "O", "O", "O", "O", "O", "O", "Ga", "Ga", "Ga", "Ga", "O", "O", "O", "O", "Ga", "Ga", "Ga", "Ga", "O", "O", "O", "O", "O", "O", "O", "O", "Ga", "Ga", "Ga", "Ga", "O", "O", "O", "O", "Ga", "Ga", "Ga", "Ga", "O", "O", "O", "O", "B", "B", "B", "B", "B", "B", "Ni", "Ni", "Ni", "Ni", "Ni", "Ni", "Ni", "Ni", "Ni", "Ni", "Ni", "Ni", "B", "B", "B", "B", "B", "B", "B", "B", "B", "B", "B", "B", "Ni", "Ni", "Ni", "Ni", "Ni", "Ni", "Ni", "Ni", "Ni", "Ni", "Ni", "Ni", "B", "B", "B", "B", "B", "B", "B", "B", "B", "B", "B", "B", "Ni", "Ni", "Ni", "Ni", "Ni", "Ni", "Ni", "Ni", "Ni", "Ni", "Ni", "Ni", "B", "B", "B", "B", "B", "B", "B", "B", "B", "B", "B", "B", "Ni", "Ni", "Ni", "Ni", "Ni", "Ni", "Ni", "Ni", "Ni", "Ni", "Ni", "Ni"], "cartesian_positions_angstrom": [[-1.195, -8.211, -14.398], [-4.233, -8.211, -14.398], [-1.223, -12.271, -14.245], [-4.261, -12.271, -14.245], [-1.186, -4.018, -14.238], [-4.224, -4.018, -14.238], [-2.733, -9.159, -13.984], [-5.771, -9.159, -13.984], [-5.722, -5.042, -13.927], [-2.684, -5.042, -13.927], [-2.722, -0.988, -13.843], [-5.76, -0.988, -13.843], [-5.733, -7.175, -13.372], [-2.695, -7.175, -13.372], [-2.787, -11.122, -13.246], [-5.825, -11.122, -13.246], [-2.722, -3.06, -13.201], [-5.761, -3.06, -13.201], [-1.151, -5.243, -12.67], [-4.189, -5.243, -12.67], [-1.168, -1.125, -12.528], [-4.206, -1.125, -12.528], [-1.23, -9.114, -12.496], [-4.268, -9.114, -12.496], [-4.35, -11.162, -11.858], [-1.312, -11.162, -11.858], [-1.04, -7.22, -11.799], [-4.078, -7.22, -11.799], [-0.843, -6.192, -10.92], [-3.881, -6.192, -10.92], [-4.441, -11.787, -10.649], [-1.403, -11.787, -10.649], [-3.125, -2.671, -10.617], [-0.087, -2.671, -10.617], [-4.477, -8.91, -10.138], [-1.439, -8.909, -10.138], [-1.622, -3.734, -10.016], [-4.661, -3.734, -10.017], [-5.988, -9.814, -9.518], [-2.95, -9.814, -9.518], [-6.004, -11.706, -9.345], [-2.966, -11.706, -9.345], [-4.594, -5.492, -9.327], [-1.556, -5.492, -9.327], [-6.058, -1.371, -8.95], [-3.019, -1.371, -8.95], [-4.607, -7.502, -8.766], [-1.57, -7.502, -8.766], [-3.069, -5.428, -8.152], [-0.031, -5.428, -8.152], [-4.519, -11.627, -8.022], [-1.481, -11.627, -8.022], [-1.499, -1.31, -7.51], [-4.537, -1.31, -7.511], [-0.023, -7.426, -7.417], [-3.061, -7.426, -7.417], [-4.552, -3.21, -7.187], [-1.514, -3.21, -7.187], [-0.02, -9.278, -6.934], [-3.058, -9.278, -6.934], [-4.576, -10.28, -6.744], [-1.537, -10.28, -6.744], [0.004, -4.111, -6.774], [-3.034, -4.111, -6.774], [-4.572, -6.977, -6.252], [-3.023, -1.025, -6.301], [-1.534, -6.978, -6.252], [0.016, -1.025, -6.301], [-4.561, -10.806, -4.998], [-3.038, -4.62, -5.032], [-1.523, -10.806, -4.998], [0.001, -4.62, -5.032], [-4.557, -7.505, -4.484], [-3.038, -1.377, -4.484], [-1.519, -7.505, -4.484], [0.0, -1.377, -4.484], [-4.557, -2.371, -4.196], [-3.038, -8.498, -4.196], [-1.519, -2.371, -4.196], [0.0, -8.498, -4.196], [-4.557, -4.28, -3.866], [-3.038, -10.408, -3.866], [-1.519, -4.28, -3.866], [0.0, -10.408, -3.866], [-4.557, -6.171, -3.178], [-3.038, -0.043, -3.178], [-1.519, -6.171, -3.178], [0.0, -0.043, -3.178], [-4.557, -10.242, -2.462], [-3.038, -4.115, -2.462], [-1.519, -10.242, -2.462], [0.0, -4.115, -2.462], [-4.557, -12.133, -1.775], [-3.038, -6.005, -1.775], [-1.519, -12.133, -1.775], [0.0, -6.005, -1.775], [-4.557, -1.787, -1.445], [-3.038, -7.915, -1.445], [-1.519, -1.787, -1.445], [0.0, -7.915, -1.445], [-4.557, -8.908, -1.156], [-3.038, -2.78, -1.156], [-1.519, -8.908, -1.156], [0.0, -2.78, -1.156], [-4.557, -5.652, -0.616], [-3.038, -11.78, -0.616], [-1.519, -5.652, -0.616], [0.0, -11.78, -0.616], [-4.557, -9.376, 0.616], [-3.038, -3.248, 0.616], [-1.519, -9.376, 0.616], [0.0, -3.248, 0.616], [-4.557, -6.119, 1.156], [-3.038, -12.247, 1.156], [-1.519, -6.119, 1.156], [0.0, -12.247, 1.156], [-4.557, -0.985, 1.445], [-3.038, -7.113, 1.445], [-1.519, -0.985, 1.445], [0.0, -7.113, 1.445], [-4.557, -2.894, 1.775], [-3.038, -9.022, 1.775], [-1.519, -2.894, 1.775], [0.0, -9.022, 1.775], [-4.557, -4.785, 2.462], [-3.038, -10.913, 2.462], [-1.519, -4.785, 2.462], [0.0, -10.913, 2.462], [-4.557, -8.857, 3.178], [-3.038, -2.729, 3.178], [-1.519, -8.857, 3.178], [0.0, -2.729, 3.178], [-4.557, -10.747, 3.866], [-3.038, -4.619, 3.866], [-1.519, -10.747, 3.866], [0.0, -4.619, 3.866], [-4.557, -0.401, 4.196], [-3.038, -6.529, 4.196], [-1.519, -0.401, 4.196], [0.0, -6.529, 4.196], [-4.557, -7.522, 4.484], [-3.038, -1.394, 4.484], [-1.519, -7.522, 4.484], [0.0, -1.394, 4.484], [-4.557, -4.275, 5.019], [-3.038, -10.364, 5.004], [-1.519, -4.275, 5.019], [0.0, -10.364, 5.004], [-4.557, -7.911, 6.292], [-3.038, -1.887, 6.244], [-1.519, -7.911, 6.292], [0.0, -1.886, 6.244], [-6.076, -10.864, 6.761], [-3.038, -10.864, 6.761], [-1.519, -4.744, 6.785], [-4.557, -4.744, 6.785], [-4.557, -11.848, 7.02], [-1.519, -11.848, 7.02], [0.0, -5.688, 7.138], [-3.038, -5.688, 7.138], [-1.519, -1.493, 7.418], [-4.557, -1.493, 7.418], [-3.038, -7.566, 7.488], [0.0, -7.566, 7.487], [-6.076, -9.515, 8.052], [-3.038, -9.515, 8.052], [-1.518, -3.431, 8.104], [-4.557, -3.431, 8.104], [0.001, -1.345, 8.756], [-3.038, -1.345, 8.756], [-4.557, -7.475, 8.926], [-1.518, -7.475, 8.926], [-1.519, -9.391, 9.36], [-4.557, -9.391, 9.36], [0.001, -3.316, 9.418], [-3.037, -3.316, 9.418], [-1.518, -11.26, 9.718], [-4.557, -11.26, 9.718], [-3.038, -5.137, 10.024], [-6.076, -5.137, 10.024], [0.001, 0.0, 10.143], [-3.038, 0.0, 10.143], [-4.557, -6.176, 10.543], [-1.519, -6.176, 10.543], [-4.556, -2.818, 10.587], [-1.518, -2.818, 10.587], [-3.038, -9.165, 10.624], [0.001, -9.165, 10.624], [-4.555, -1.816, 11.554], [-1.517, -1.816, 11.554], [-3.038, -9.277, 11.959], [-6.076, -9.277, 11.959], [-3.036, -0.984, 11.972], [-6.074, -0.984, 11.972], [-3.036, -7.187, 12.656], [-6.074, -7.187, 12.656], [-6.074, -11.216, 12.835], [-3.036, -11.216, 12.835], [-6.073, -2.861, 12.89], [-3.034, -2.861, 12.89], [-1.518, -9.232, 13.356], [-4.557, -9.232, 13.356], [-1.516, -5.185, 13.474], [-4.554, -5.185, 13.474], [-1.516, -0.971, 13.543], [-4.554, -0.971, 13.543], [-1.517, -7.191, 14.053], [-4.556, -7.191, 14.053], [-1.517, -11.239, 14.153], [-4.555, -11.239, 14.153], [-1.515, -3.192, 14.153], [-4.553, -3.192, 14.153], [0.003, -4.172, 14.419], [-3.035, -4.172, 14.419], [-6.075, -8.131, 14.484], [-3.037, -8.131, 14.484], [-3.034, 0.003, 14.601], [-6.073, 0.003, 14.601], [-3.032, -2.019, 15.332], [-3.036, -6.133, 15.268], [-3.038, -10.158, 15.277], [-6.07, -2.019, 15.332], [-6.074, -6.133, 15.268], [-6.076, -10.158, 15.277], [-4.558, -8.174, 15.995], [-4.55, 0.008, 16.079], [-4.554, -4.095, 16.037], [-1.52, -8.174, 15.995], [-1.512, 0.008, 16.079], [-1.516, -4.095, 16.037], [-4.556, -10.183, 16.777], [-4.55, -2.033, 16.775], [-4.557, -6.14, 16.764], [-1.518, -10.183, 16.777], [-1.512, -2.033, 16.775], [-1.518, -6.14, 16.764], [-3.036, -11.129, 17.162], [-3.032, -2.997, 17.155], [-3.038, -7.074, 17.137], [-6.074, -11.129, 17.162], [-6.07, -2.997, 17.155], [-6.076, -7.074, 17.137], [-3.032, -0.921, 17.912], [-3.036, -5.027, 17.887], [-3.042, -9.085, 17.899], [-6.07, -0.921, 17.912], [-6.074, -5.027, 17.887], [-6.08, -9.085, 17.899], [-4.56, -7.097, 18.672], [-4.551, -11.153, 18.662], [-4.549, -3.002, 18.632], [-1.522, -7.097, 18.672], [-1.513, -11.153, 18.662], [-1.511, -3.002, 18.632], [-4.56, -9.115, 19.424], [-4.546, -0.934, 19.392], [-4.558, -5.04, 19.374], [-1.522, -9.115, 19.424], [-1.507, -0.934, 19.392], [-1.52, -5.04, 19.374], [-3.039, -10.051, 19.796], [-3.023, -1.894, 19.764], [-3.046, -5.998, 19.763], [-6.078, -10.051, 19.796], [-6.062, -1.894, 19.764], [-6.084, -5.998, 19.763], [-3.03, -12.111, 20.527], [-3.023, -3.939, 20.467], [-3.047, -8.021, 20.574], [-6.068, -12.111, 20.527], [-6.062, -3.939, 20.467], [-6.085, -8.021, 20.574], [-4.582, -6.027, 21.22], [-4.562, -10.077, 21.282], [-4.534, -1.921, 21.211], [-1.544, -6.027, 21.22], [-1.524, -10.077, 21.282], [-1.496, -1.921, 21.211]]}}, {"contact_face": "(021)", "contact_strains_percent": [5.8, -3.9], "area_angstrom2": 55.9, "formula": "B45Ga48Ni48O72", "electron_barrier_eV": 0.74, "hole_barrier_eV": 3.45, "interface_energy_J_per_m2": 1.25, "rough_electron_barriers_at_the_semiconductors_upper_and_lower_faces_from_the_field_in_its_middle_eV": [0.4, 1.07], "k_mesh": [4, 4, 1], "largest_force_eV_per_angstrom": 0.053, "relaxation_settled": true, "thickest_mixed_layer_angstrom": 0.0, "contact_atoms": 93, "contact_atoms_over_3.6_angstrom_from_the_semiconductors": 63, "structure_from_the_learned_potential": {"lattice_angstrom": [[-1.519, 6.128, 0.0], [-9.115, 0.0, 0.0], [-3.429, -1.436, 36.771]], "species": ["Ni", "Ni", "Ni", "Ni", "Ni", "Ni", "Ni", "Ni", "B", "B", "B", "B", "B", "B", "B", "B", "Ni", "Ni", "Ni", "Ni", "Ni", "Ni", "Ni", "Ni", "B", "B", "O", "O", "O", "Ga", "Ga", "Ga", "O", "O", "O", "Ga", "Ga", "Ga", "O", "O", "O", "O", "O", "O", "Ga", "Ga", "Ga", "O", "O", "O", "Ga", "Ga", "Ga", "O", "O", "O", "O", "O", "O", "Ga", "Ga", "Ga", "O", "O", "O", "Ga", "Ga", "Ga", "O", "O", "O", "O", "O", "O", "Ga", "Ga", "Ga", "O", "O", "O", "Ga", "Ga", "Ga", "O", "O", "O", "O", "O", "O", "Ga", "Ga", "Ga", "O", "O", "O", "Ga", "Ga", "Ga", "O", "O", "O", "O", "O", "O", "Ga", "Ga", "Ga", "O", "O", "O", "Ga", "Ga", "Ga", "O", "O", "O", "O", "O", "O", "Ga", "Ga", "Ga", "O", "O", "O", "Ga", "Ga", "Ga", "O", "O", "O", "O", "O", "O", "Ga", "Ga", "Ga", "O", "O", "O", "Ga", "Ga", "Ga", "O", "O", "O", "B", "B", "B", "Ni", "Ni", "Ni", "Ni", "Ni", "Ni", "Ni", "Ni", "B", "B", "B", "B", "B", "B", "B", "B", "Ni", "Ni", "Ni", "Ni", "Ni", "Ni", "Ni", "Ni", "B", "B", "B", "B", "B", "B", "B", "B", "Ni", "Ni", "Ni", "Ni", "Ni", "Ni", "Ni", "Ni", "B", "B", "B", "B", "B", "B", "B", "B", "Ni", "Ni", "Ni", "Ni", "Ni", "Ni", "Ni", "Ni", "B", "B", "B", "B", "B", "B", "B", "B"], "cartesian_positions_angstrom": [[-8.264, 0.776, -15.005], [-1.807, 2.316, -15.005], [-4.503, 3.876, -15.0], [-7.162, 5.389, -14.874], [-3.097, 5.936, -14.873], [-4.295, 1.384, -14.833], [-9.509, 4.388, -14.822], [-6.948, 2.903, -14.73], [-2.535, 4.058, -14.016], [-5.222, 5.612, -13.96], [-8.976, 2.538, -13.901], [-6.265, 1.076, -13.883], [-8.69, 5.761, -13.415], [-3.458, 2.707, -13.329], [-0.818, 1.141, -13.27], [-6.109, 4.215, -13.239], [-2.779, 0.913, -12.959], [-1.561, 5.455, -12.944], [-5.348, 2.493, -12.788], [-1.441, 3.021, -12.664], [-7.881, 1.444, -12.641], [-4.03, 4.55, -12.648], [-8.073, 3.981, -12.63], [-6.648, 6.059, -12.537], [-1.466, 0.019, -11.793], [-9.072, 5.472, -11.69], [-4.637, 0.171, -10.695], [-7.594, 0.135, -10.609], [-1.483, 0.215, -10.491], [-4.552, 3.451, -10.38], [-7.629, 3.438, -10.307], [-1.518, 3.343, -10.221], [-6.092, 2.435, -9.968], [-3.075, 2.392, -9.867], [-9.095, 2.356, -9.812], [-3.151, 0.499, -9.486], [-6.024, 0.542, -9.446], [-9.115, 0.531, -9.265], [-4.574, 4.716, -8.907], [-1.512, 4.694, -8.87], [-7.609, 4.701, -8.866], [-7.56, 0.637, -8.09], [-4.567, 0.637, -8.087], [-1.541, 0.623, -8.043], [-6.085, 4.82, -7.459], [-3.057, 4.837, -7.432], [-9.098, 4.809, -7.434], [-6.075, 2.925, -7.145], [-3.039, 2.944, -7.113], [-9.115, 2.918, -7.099], [-4.554, 1.975, -6.778], [-7.587, 1.967, -6.767], [-1.531, 1.968, -6.757], [-1.511, 5.188, -6.286], [-7.591, 5.186, -6.28], [-4.575, 5.178, -6.285], [-7.593, 1.47, -5.022], [-4.558, 1.478, -5.028], [-1.522, 1.468, -5.013], [-1.519, 4.751, -4.484], [-7.596, 4.751, -4.484], [-4.557, 4.751, -4.484], [-9.115, 3.757, -4.196], [-6.076, 3.757, -4.196], [-3.038, 3.757, -4.196], [-9.115, 1.848, -3.866], [-6.076, 1.848, -3.866], [-3.038, 1.848, -3.866], [-1.519, 6.085, -3.178], [-7.596, 6.085, -3.178], [-4.557, 6.085, -3.178], [-7.596, 2.013, -2.462], [-4.557, 2.013, -2.462], [-1.519, 2.013, -2.462], [-7.596, 0.123, -1.775], [-4.557, 0.123, -1.775], [-1.519, 0.123, -1.775], [-9.115, 4.341, -1.445], [-6.076, 4.341, -1.445], [-3.038, 4.341, -1.445], [-7.596, 3.348, -1.156], [-4.557, 3.348, -1.156], [-1.519, 3.348, -1.156], [-9.115, 0.476, -0.616], [-6.076, 0.476, -0.616], [-3.038, 0.476, -0.616], [-7.596, 2.88, 0.616], [-4.557, 2.88, 0.616], [-1.519, 2.88, 0.616], [-9.115, 0.008, 1.156], [-6.076, 0.008, 1.156], [-3.038, 0.008, 1.156], [-9.115, 5.143, 1.445], [-6.076, 5.143, 1.445], [-3.038, 5.143, 1.445], [-9.115, 3.233, 1.775], [-6.076, 3.233, 1.775], [-3.038, 3.233, 1.775], [-9.115, 1.343, 2.462], [-6.076, 1.343, 2.462], [-3.038, 1.343, 2.462], [-7.596, 3.399, 3.178], [-4.557, 3.399, 3.178], [-1.519, 3.399, 3.178], [-7.596, 1.509, 3.866], [-4.557, 1.509, 3.866], [-1.519, 1.509, 3.866], [-9.115, 5.727, 4.196], [-6.076, 5.727, 4.196], [-3.038, 5.727, 4.196], [-7.596, 4.734, 4.484], [-4.557, 4.734, 4.484], [-1.519, 4.734, 4.484], [-9.116, 1.892, 5.019], [-6.075, 1.883, 5.018], [-3.038, 1.889, 5.033], [-7.591, 4.319, 6.288], [-4.553, 4.31, 6.296], [-1.526, 4.318, 6.302], [-6.068, 1.357, 6.744], [-9.123, 1.374, 6.751], [-3.035, 1.389, 6.774], [-1.523, 0.431, 7.129], [-7.601, 0.433, 7.125], [-4.546, 0.431, 7.148], [-9.109, 4.675, 7.445], [-3.047, 4.676, 7.463], [-6.071, 4.664, 7.462], [-6.06, 2.699, 8.038], [-9.134, 2.728, 8.044], [-3.037, 2.719, 8.115], [-7.578, 4.751, 8.872], [-4.557, 4.752, 8.923], [-1.543, 4.782, 8.93], [-7.615, 2.763, 9.274], [-4.547, 2.777, 9.357], [-1.516, 2.865, 9.395], [-1.516, 1.023, 9.854], [-7.59, 0.923, 9.859], [-4.528, 0.929, 9.953], [-4.505, 6.076, 10.362], [-1.532, 6.109, 10.358], [-7.596, 6.012, 10.366], [-6.109, 3.05, 10.503], [-9.073, 3.183, 10.546], [-3.075, 3.264, 10.724], [-6.205, 2.686, 11.757], [-3.091, 4.13, 11.771], [-8.917, 3.502, 11.834], [-3.839, 5.796, 12.707], [-7.89, 5.272, 12.717], [-8.974, 0.747, 12.78], [-2.54, 2.214, 12.789], [-1.286, 4.417, 12.88], [-5.18, 3.81, 12.966], [-5.147, 1.336, 12.979], [-7.56, 2.805, 13.123], [-5.821, 5.695, 13.388], [-9.62, 2.616, 13.41], [-6.998, 0.973, 13.532], [-3.181, 4.049, 13.573], [-1.42, 1.147, 14.032], [-9.449, 5.748, 14.112], [-4.075, 2.628, 14.15], [-6.709, 4.312, 14.18], [-3.443, 0.794, 14.885], [-2.387, 5.437, 14.93], [-8.846, 3.927, 14.966], [-6.148, 2.362, 15.089], [-7.44, 6.007, 15.112], [-8.6, 1.423, 15.135], [-2.115, 2.932, 15.151], [-4.759, 4.441, 15.246], [-1.498, 1.081, 15.866], [-4.138, 2.577, 15.933], [-6.83, 4.162, 15.937], [-9.506, 5.691, 15.902], [-3.902, 5.794, 16.445], [-5.05, 1.168, 16.444], [-7.733, 2.731, 16.446], [-1.266, 4.253, 16.437], [-0.661, 2.388, 17.228], [-3.302, 3.911, 17.259], [-5.976, 5.455, 17.251], [-7.117, 0.861, 17.224], [-5.737, 2.952, 17.456], [-8.41, 4.492, 17.414], [-1.943, 6.023, 17.4], [-3.078, 1.418, 17.406], [-3.992, 5.687, 18.213], [-5.135, 1.084, 18.217], [-7.814, 2.62, 18.212], [-1.346, 4.153, 18.211], [-4.874, 4.262, 18.731], [-7.554, 5.795, 18.721], [-8.704, 1.203, 18.729], [-2.228, 2.724, 18.74], [-1.628, 0.86, 19.548], [-4.277, 2.391, 19.527], [-6.96, 3.928, 19.503], [-9.616, 5.465, 19.518], [-6.726, 1.429, 19.691], [-9.398, 2.972, 19.719], [-2.898, 4.492, 19.721], [-5.572, 6.021, 19.707], [-4.962, 4.157, 20.492], [-7.645, 5.694, 20.489], [-8.791, 1.106, 20.502], [-2.296, 2.629, 20.519], [-5.856, 2.725, 20.994], [-8.544, 4.282, 21.029], [-2.085, 5.817, 21.062], [-3.196, 1.185, 21.048]]}, "structure_relaxed_in_r2scan": {"lattice_angstrom": [[-1.519, 6.128, 0.0], [-9.115, 0.0, 0.0], [-3.501, -1.416, 36.701]], "species": ["Ni", "Ni", "Ni", "Ni", "Ni", "Ni", "Ni", "Ni", "B", "B", "B", "B", "B", "B", "B", "B", "Ni", "Ni", "Ni", "Ni", "Ni", "Ni", "Ni", "Ni", "B", "B", "O", "O", "O", "Ga", "Ga", "Ga", "O", "O", "O", "Ga", "Ga", "Ga", "O", "O", "O", "O", "O", "O", "Ga", "Ga", "Ga", "O", "O", "O", "Ga", "Ga", "Ga", "O", "O", "O", "O", "O", "O", "Ga", "Ga", "Ga", "O", "O", "O", "Ga", "Ga", "Ga", "O", "O", "O", "O", "O", "O", "Ga", "Ga", "Ga", "O", "O", "O", "Ga", "Ga", "Ga", "O", "O", "O", "O", "O", "O", "Ga", "Ga", "Ga", "O", "O", "O", "Ga", "Ga", "Ga", "O", "O", "O", "O", "O", "O", "Ga", "Ga", "Ga", "O", "O", "O", "Ga", "Ga", "Ga", "O", "O", "O", "O", "O", "O", "Ga", "Ga", "Ga", "O", "O", "O", "Ga", "Ga", "Ga", "O", "O", "O", "O", "O", "O", "Ga", "Ga", "Ga", "O", "O", "O", "Ga", "Ga", "Ga", "O", "O", "O", "B", "B", "B", "Ni", "Ni", "Ni", "Ni", "Ni", "Ni", "Ni", "Ni", "B", "B", "B", "B", "B", "B", "B", "B", "Ni", "Ni", "Ni", "Ni", "Ni", "Ni", "Ni", "Ni", "B", "B", "B", "B", "B", "B", "B", "B", "Ni", "Ni", "Ni", "Ni", "Ni", "Ni", "Ni", "Ni", "B", "B", "B", "B", "B", "B", "B", "B", "Ni", "Ni", "Ni", "Ni", "Ni", "Ni", "Ni", "Ni", "B", "B", "B", "B", "B", "B", "B", "B"], "cartesian_positions_angstrom": [[-8.213, 0.837, -15.006], [-1.777, 2.39, -14.98], [-4.474, 3.951, -15.011], [-7.139, 5.458, -14.887], [-3.041, 6.027, -14.874], [-4.258, 1.475, -14.841], [-9.466, 4.459, -14.806], [-6.906, 2.983, -14.73], [-2.503, 4.152, -14.032], [-5.2, 5.704, -13.975], [-8.936, 2.609, -13.903], [-6.2, 1.156, -13.899], [-8.649, 5.845, -13.402], [-3.424, 2.815, -13.318], [-0.792, 1.238, -13.229], [-6.067, 4.317, -13.237], [-2.774, 1.014, -12.991], [-1.535, 5.542, -12.961], [-5.297, 2.599, -12.795], [-1.413, 3.121, -12.647], [-7.832, 1.522, -12.656], [-3.983, 4.652, -12.659], [-8.048, 4.037, -12.648], [-6.644, 6.143, -12.507], [-1.426, 0.212, -11.831], [-9.04, 5.53, -11.705], [-4.646, 0.169, -10.647], [-7.597, 0.099, -10.559], [-1.481, 0.213, -10.501], [-4.582, 3.409, -10.408], [-7.64, 3.439, -10.321], [-1.545, 3.338, -10.224], [-6.122, 2.428, -9.907], [-3.091, 2.389, -9.832], [-9.109, 2.367, -9.81], [-3.154, 0.487, -9.496], [-6.034, 0.541, -9.423], [-9.118, 0.533, -9.283], [-4.574, 4.703, -8.896], [-1.524, 4.69, -8.849], [-7.618, 4.69, -8.837], [-7.579, 0.636, -8.069], [-4.571, 0.63, -8.064], [-1.537, 0.623, -8.041], [-6.084, 4.817, -7.47], [-3.062, 4.834, -7.451], [-9.104, 4.814, -7.437], [-6.076, 2.93, -7.097], [-3.041, 2.946, -7.075], [-9.122, 2.925, -7.069], [-4.554, 1.971, -6.776], [-7.593, 1.972, -6.767], [-1.533, 1.963, -6.763], [-1.518, 5.182, -6.275], [-7.593, 5.18, -6.269], [-4.573, 5.175, -6.276], [-7.594, 1.482, -5.01], [-4.558, 1.487, -5.014], [-1.522, 1.479, -5.004], [-1.519, 4.751, -4.484], [-7.596, 4.751, -4.484], [-4.557, 4.751, -4.484], [-9.115, 3.757, -4.196], [-6.076, 3.757, -4.196], [-3.038, 3.757, -4.196], [-9.115, 1.848, -3.866], [-6.076, 1.848, -3.866], [-3.038, 1.848, -3.866], [-1.519, 6.085, -3.178], [-7.596, 6.085, -3.178], [-4.557, 6.085, -3.178], [-7.596, 2.013, -2.462], [-4.557, 2.013, -2.462], [-1.519, 2.013, -2.462], [-7.596, 0.123, -1.775], [-4.557, 0.123, -1.775], [-1.519, 0.123, -1.775], [-9.115, 4.341, -1.445], [-6.076, 4.341, -1.445], [-3.038, 4.341, -1.445], [-7.596, 3.348, -1.156], [-4.557, 3.348, -1.156], [-1.519, 3.348, -1.156], [-9.115, 0.476, -0.616], [-6.076, 0.476, -0.616], [-3.038, 0.476, -0.616], [-7.596, 2.88, 0.616], [-4.557, 2.88, 0.616], [-1.519, 2.88, 0.616], [-9.115, 0.008, 1.156], [-6.076, 0.008, 1.156], [-3.038, 0.008, 1.156], [-9.115, 5.143, 1.445], [-6.076, 5.143, 1.445], [-3.038, 5.143, 1.445], [-9.115, 3.233, 1.775], [-6.076, 3.233, 1.775], [-3.038, 3.233, 1.775], [-9.115, 1.343, 2.462], [-6.076, 1.343, 2.462], [-3.038, 1.343, 2.462], [-7.596, 3.399, 3.178], [-4.557, 3.399, 3.178], [-1.519, 3.399, 3.178], [-7.596, 1.509, 3.866], [-4.557, 1.509, 3.866], [-1.519, 1.509, 3.866], [-9.115, 5.727, 4.196], [-6.076, 5.727, 4.196], [-3.038, 5.727, 4.196], [-7.596, 4.734, 4.484], [-4.557, 4.734, 4.484], [-1.519, 4.734, 4.484], [-9.117, 1.86, 5.014], [-6.074, 1.86, 5.012], [-3.038, 1.862, 5.027], [-7.588, 4.278, 6.266], [-4.55, 4.28, 6.281], [-1.527, 4.284, 6.281], [-6.068, 1.323, 6.749], [-9.12, 1.329, 6.754], [-3.038, 1.351, 6.778], [-1.525, 0.382, 7.094], [-7.595, 0.375, 7.065], [-4.547, 0.379, 7.097], [-9.106, 4.621, 7.446], [-3.044, 4.626, 7.474], [-6.069, 4.614, 7.463], [-6.056, 2.654, 8.047], [-9.121, 2.68, 8.034], [-3.044, 2.673, 8.11], [-7.565, 4.694, 8.839], [-4.566, 4.701, 8.906], [-1.536, 4.732, 8.887], [-7.6, 2.708, 9.306], [-4.556, 2.739, 9.4], [-1.515, 2.812, 9.386], [-1.502, 0.97, 9.829], [-7.598, 0.838, 9.782], [-4.512, 0.868, 9.887], [-4.495, 6.042, 10.368], [-1.526, 6.052, 10.387], [-7.588, 5.969, 10.336], [-6.116, 2.902, 10.574], [-9.075, 3.146, 10.519], [-3.068, 3.244, 10.702], [-6.219, 2.412, 11.832], [-3.055, 4.176, 11.724], [-8.979, 3.541, 11.802], [-3.871, 5.819, 12.698], [-7.836, 5.266, 12.632], [-9.062, 0.833, 12.749], [-2.516, 2.274, 12.714], [-1.258, 4.54, 12.773], [-5.262, 3.748, 12.925], [-5.009, 1.266, 12.975], [-7.665, 2.84, 13.091], [-5.807, 5.626, 13.46], [-9.695, 2.685, 13.404], [-6.976, 1.01, 12.847], [-3.192, 4.07, 13.515], [-1.493, 1.197, 14.017], [-9.351, 5.952, 13.988], [-4.078, 2.656, 14.11], [-6.754, 4.283, 14.161], [-3.458, 0.819, 14.879], [-2.38, 5.491, 14.846], [-8.89, 3.999, 14.879], [-6.164, 2.4, 15.028], [-7.431, 6.036, 15.038], [-8.655, 1.491, 15.109], [-2.119, 2.998, 15.089], [-4.74, 4.491, 15.173], [-1.526, 1.127, 15.826], [-4.162, 2.617, 15.876], [-6.841, 4.196, 15.889], [-9.498, 5.769, 15.781], [-3.914, 5.845, 16.402], [-5.066, 1.222, 16.397], [-7.755, 2.79, 16.376], [-1.271, 4.342, 16.358], [-0.696, 2.452, 17.167], [-3.322, 3.962, 17.189], [-5.995, 5.499, 17.184], [-7.138, 0.92, 17.125], [-5.75, 3.014, 17.419], [-8.424, 4.563, 17.346], [-1.951, 6.1, 17.327], [-3.092, 1.483, 17.379], [-4.014, 5.742, 18.154], [-5.154, 1.145, 18.156], [-7.834, 2.687, 18.141], [-1.363, 4.223, 18.125], [-4.896, 4.334, 18.677], [-7.579, 5.875, 18.658], [-8.724, 1.284, 18.657], [-2.245, 2.812, 18.683], [-1.656, 0.932, 19.469], [-4.308, 2.461, 19.474], [-6.99, 4.004, 19.423], [-9.644, 5.544, 19.422], [-6.748, 1.516, 19.644], [-9.413, 3.062, 19.649], [-2.914, 4.581, 19.645], [-5.587, 6.106, 19.654], [-4.988, 4.238, 20.43], [-7.682, 5.777, 20.419], [-8.82, 1.188, 20.418], [-2.327, 2.706, 20.445], [-5.892, 2.831, 20.928], [-8.574, 4.389, 20.97], [-2.107, 5.914, 20.99], [-3.222, 1.278, 20.988]]}}, {"contact_face": "(110)", "contact_strains_percent": [3.8, 2.5], "area_angstrom2": 74.5, "formula": "B56Ga64Ni60O96", "electron_barrier_eV": 0.17, "hole_barrier_eV": 4.02, "interface_energy_J_per_m2": 1.29, "rough_electron_barriers_at_the_semiconductors_upper_and_lower_faces_from_the_field_in_its_middle_eV": [0.35, -0.01], "k_mesh": [4, 2, 1], "largest_force_eV_per_angstrom": 0.085, "relaxation_settled": true, "thickest_mixed_layer_angstrom": 0.0, "contact_atoms": 116, "contact_atoms_over_3.6_angstrom_from_the_semiconductors": 78, "structure_from_the_learned_potential": {"lattice_angstrom": [[-6.077, 0.0, 0.0], [0.0, -12.256, 0.0], [1.591, -5.844, 36.168]], "species": ["B", "B", "B", "B", "B", "B", "B", "B", "B", "B", "B", "B", "Ni", "Ni", "Ni", "Ni", "Ni", "Ni", "Ni", "Ni", "Ni", "Ni", "Ni", "Ni", "B", "B", "B", "O", "O", "Ga", "Ga", "O", "O", "Ga", "Ga", "O", "O", "O", "O", "Ga", "Ga", "Ga", "Ga", "O", "O", "O", "O", "O", "O", "O", "O", "Ga", "Ga", "Ga", "Ga", "O", "O", "O", "O", "Ga", "Ga", "Ga", "Ga", "O", "O", "O", "O", "O", "O", "O", "O", "Ga", "Ga", "Ga", "Ga", "O", "O", "O", "O", "Ga", "Ga", "Ga", "Ga", "O", "O", "O", "O", "O", "O", "O", "O", "Ga", "Ga", "Ga", "Ga", "O", "O", "O", "O", "Ga", "Ga", "Ga", "Ga", "O", "O", "O", "O", "O", "O", "O", "O", "Ga", "Ga", "Ga", "Ga", "O", "O", "O", "O", "Ga", "Ga", "Ga", "Ga", "O", "O", "O", "O", "O", "O", "O", "O", "Ga", "Ga", "Ga", "Ga", "O", "O", "O", "O", "Ga", "Ga", "Ga", "Ga", "O", "O", "O", "O", "O", "O", "O", "O", "Ga", "Ga", "Ga", "Ga", "O", "O", "O", "O", "Ga", "Ga", "Ga", "Ga", "O", "O", "O", "O", "O", "O", "O", "O", "Ga", "Ga", "Ga", "Ga", "O", "O", "O", "O", "Ga", "Ga", "Ga", "Ga", "O", "O", "O", "O", "B", "B", "B", "B", "B", "Ni", "Ni", "Ni", "Ni", "Ni", "Ni", "Ni", "Ni", "Ni", "Ni", "Ni", "Ni", "B", "B", "B", "B", "B", "B", "B", "B", "B", "B", "B", "B", "Ni", "Ni", "Ni", "Ni", "Ni", "Ni", "Ni", "Ni", "Ni", "Ni", "Ni", "Ni", "B", "B", "B", "B", "B", "B", "B", "B", "B", "B", "B", "B", "Ni", "Ni", "Ni", "Ni", "Ni", "Ni", "Ni", "Ni", "Ni", "Ni", "Ni", "Ni", "B", "B", "B", "B", "B", "B", "B", "B", "B", "B", "B", "B", "Ni", "Ni", "Ni", "Ni", "Ni", "Ni", "Ni", "Ni", "Ni", "Ni", "Ni", "Ni"], "cartesian_positions_angstrom": [[-3.117, -3.116, -14.21], [-3.103, -11.278, -14.222], [-3.11, -7.291, -14.156], [-0.059, -11.295, -14.212], [-0.059, -3.144, -14.162], [-0.068, -7.27, -14.106], [-1.577, -2.176, -13.916], [-4.622, -2.175, -13.882], [-1.572, -6.267, -13.77], [-4.646, -6.236, -13.765], [-4.62, -10.298, -13.792], [-1.579, -10.3, -13.791], [-1.595, -12.362, -13.403], [-4.6, -0.121, -13.391], [-4.594, -4.149, -13.26], [-1.666, -4.169, -13.146], [-1.577, -8.31, -13.058], [-4.625, -8.291, -13.051], [-3.109, -6.244, -12.532], [-0.075, -6.165, -12.457], [-3.104, -10.294, -12.484], [-0.055, -10.298, -12.481], [-0.09, -1.898, -12.442], [-3.031, -1.963, -12.412], [-4.598, -0.881, -11.55], [-1.546, -0.811, -11.553], [-2.19, -4.467, -11.26], [-2.905, -5.564, -10.737], [-6.075, -5.874, -10.593], [-1.539, -8.792, -10.599], [-4.573, -8.737, -10.575], [-4.589, -12.228, -10.543], [-1.562, -12.198, -10.532], [-0.04, -2.641, -10.278], [-3.255, -2.509, -10.201], [-0.009, -9.911, -10.215], [-3.071, -9.915, -10.213], [-1.651, -3.772, -10.1], [-4.647, -3.674, -9.742], [-4.58, -5.575, -9.477], [-0.027, -11.703, -9.38], [-3.072, -11.669, -9.366], [-1.417, -5.786, -9.338], [-4.505, -7.543, -9.028], [-1.544, -7.656, -8.985], [-0.053, -1.42, -8.787], [-3.068, -1.378, -8.742], [-3.01, -5.528, -8.139], [-4.59, -11.578, -8.104], [-1.535, -11.558, -8.106], [-6.063, -5.542, -8.03], [-3.049, -7.471, -7.523], [-6.055, -7.457, -7.441], [-1.53, -1.29, -7.408], [-4.575, -1.299, -7.394], [-1.522, -3.221, -7.196], [-6.071, -9.342, -7.241], [-3.055, -9.358, -7.244], [-4.547, -3.199, -7.065], [-3.031, -4.198, -6.795], [-6.076, -4.153, -6.76], [-1.524, -10.241, -6.778], [-4.565, -10.268, -6.77], [-4.537, -7.134, -6.318], [-3.041, -0.895, -6.259], [-1.528, -7.155, -6.328], [-0.013, -0.906, -6.264], [-4.56, -10.762, -5.036], [-3.032, -4.671, -5.041], [-1.518, -10.746, -5.044], [-0.006, -4.67, -5.026], [-4.557, -7.505, -4.484], [-3.038, -1.377, -4.484], [-1.519, -7.505, -4.484], [0.0, -1.377, -4.484], [-4.557, -2.371, -4.196], [-3.038, -8.498, -4.196], [-1.519, -2.371, -4.196], [0.0, -8.498, -4.196], [-4.557, -4.28, -3.866], [-3.038, -10.408, -3.866], [-1.519, -4.28, -3.866], [0.0, -10.408, -3.866], [-4.557, -6.171, -3.178], [-3.038, -0.043, -3.178], [-1.519, -6.171, -3.178], [0.0, -0.043, -3.178], [-4.557, -10.242, -2.462], [-3.038, -4.115, -2.462], [-1.519, -10.242, -2.462], [0.0, -4.115, -2.462], [-4.557, -12.133, -1.775], [-3.038, -6.005, -1.775], [-1.519, -12.133, -1.775], [0.0, -6.005, -1.775], [-4.557, -1.787, -1.445], [-3.038, -7.915, -1.445], [-1.519, -1.787, -1.445], [0.0, -7.915, -1.445], [-4.557, -8.908, -1.156], [-3.038, -2.78, -1.156], [-1.519, -8.908, -1.156], [0.0, -2.78, -1.156], [-4.557, -5.652, -0.616], [-3.038, -11.78, -0.616], [-1.519, -5.652, -0.616], [0.0, -11.78, -0.616], [-4.557, -9.376, 0.616], [-3.038, -3.248, 0.616], [-1.519, -9.376, 0.616], [0.0, -3.248, 0.616], [-4.557, -6.119, 1.156], [-3.038, -12.247, 1.156], [-1.519, -6.119, 1.156], [0.0, -12.247, 1.156], [-4.557, -0.985, 1.445], [-3.038, -7.113, 1.445], [-1.519, -0.985, 1.445], [0.0, -7.113, 1.445], [-4.557, -2.894, 1.775], [-3.038, -9.022, 1.775], [-1.519, -2.894, 1.775], [0.0, -9.022, 1.775], [-4.557, -4.785, 2.462], [-3.038, -10.913, 2.462], [-1.519, -4.785, 2.462], [0.0, -10.913, 2.462], [-4.557, -8.857, 3.178], [-3.038, -2.729, 3.178], [-1.519, -8.857, 3.178], [0.0, -2.729, 3.178], [-4.557, -10.747, 3.866], [-3.038, -4.619, 3.866], [-1.519, -10.747, 3.866], [0.0, -4.619, 3.866], [-4.557, -0.401, 4.196], [-3.038, -6.529, 4.196], [-1.519, -0.401, 4.196], [0.0, -6.529, 4.196], [-4.557, -7.522, 4.484], [-3.038, -1.394, 4.484], [-1.519, -7.522, 4.484], [0.0, -1.394, 4.484], [-4.557, -4.238, 5.012], [-3.038, -10.364, 5.037], [-1.519, -4.238, 5.012], [0.0, -10.368, 5.04], [-4.556, -7.986, 6.305], [-3.037, -1.774, 6.287], [-1.521, -7.986, 6.305], [-0.0, -1.785, 6.28], [-4.554, -4.78, 6.734], [-1.52, -4.781, 6.734], [-3.036, -10.839, 6.786], [-6.075, -10.841, 6.792], [-3.037, -5.737, 7.086], [0.001, -5.734, 7.082], [-4.555, -11.784, 7.166], [-1.519, -11.784, 7.165], [-1.513, -1.427, 7.425], [-4.562, -1.428, 7.424], [-6.077, -7.609, 7.471], [-3.038, -7.612, 7.478], [-4.547, -3.401, 7.99], [-1.526, -3.401, 7.99], [-0.0, -9.535, 8.165], [-3.039, -9.552, 8.183], [-3.039, -1.341, 8.868], [0.001, -1.358, 8.859], [-1.519, -7.502, 8.93], [-4.557, -7.502, 8.93], [-6.075, -3.313, 9.249], [-3.036, -3.32, 9.27], [-1.51, -9.432, 9.458], [-4.568, -9.432, 9.458], [-6.07, -5.156, 9.721], [-3.032, -5.166, 9.734], [-1.474, -11.281, 9.969], [-4.602, -11.281, 9.969], [-3.038, -0.059, 10.288], [-1.507, -6.123, 10.306], [-4.556, -6.123, 10.306], [-6.076, -0.155, 10.427], [-1.52, -3.047, 10.488], [-4.552, -3.046, 10.487], [-3.04, -8.969, 10.782], [-0.001, -8.982, 10.79], [-1.428, -2.429, 11.646], [-4.643, -2.428, 11.646], [-3.044, -8.063, 11.804], [-0.007, -8.073, 11.819], [-3.039, -11.886, 12.389], [-3.048, -6.172, 12.44], [-0.009, -6.198, 12.444], [-0.0, -1.456, 12.558], [-3.037, -1.526, 12.608], [-3.041, -9.982, 12.812], [-0.004, -9.872, 12.837], [-1.558, -7.895, 13.348], [-4.531, -7.895, 13.35], [-4.568, -3.552, 13.423], [-1.514, -3.553, 13.423], [-4.583, -11.834, 13.58], [-1.496, -11.834, 13.581], [-1.526, -5.685, 13.807], [-4.562, -5.685, 13.808], [-4.567, -9.836, 14.131], [-1.517, -9.836, 14.133], [-1.514, -1.597, 14.161], [-4.566, -1.597, 14.163], [-3.043, -4.763, 14.148], [-0.004, -4.772, 14.15], [-0.002, -0.666, 14.521], [-3.04, -0.645, 14.547], [-3.042, -8.832, 14.52], [-0.004, -8.814, 14.512], [-6.078, -6.762, 15.105], [-6.077, -2.693, 15.243], [-6.077, -10.868, 15.338], [-3.039, -6.758, 15.117], [-3.038, -2.689, 15.237], [-3.038, -10.873, 15.343], [-4.557, -0.654, 16.063], [-4.561, -8.795, 15.964], [-4.556, -4.75, 15.822], [-1.519, -0.654, 16.063], [-1.518, -8.795, 15.964], [-1.519, -4.75, 15.822], [-4.559, -10.85, 16.775], [-4.558, -6.745, 16.614], [-4.556, -2.719, 16.71], [-1.52, -10.851, 16.776], [-1.519, -6.745, 16.615], [-1.519, -2.719, 16.709], [-0.002, -9.905, 17.147], [-0.0, -5.809, 16.977], [0.0, -1.763, 17.115], [-3.04, -9.905, 17.151], [-3.038, -5.808, 16.981], [-3.038, -1.763, 17.114], [-6.074, -7.854, 17.786], [-6.072, -3.816, 17.768], [-6.074, -11.979, 17.89], [-3.036, -7.854, 17.785], [-3.034, -3.814, 17.77], [-3.038, -11.978, 17.89], [-4.555, -1.751, 18.608], [-4.564, -9.899, 18.608], [-4.553, -5.815, 18.519], [-1.518, -1.751, 18.608], [-1.515, -9.903, 18.61], [-1.514, -5.816, 18.52], [-4.558, -11.966, 19.372], [-4.557, -7.871, 19.268], [-4.553, -3.792, 19.307], [-1.521, -11.977, 19.359], [-1.515, -7.875, 19.264], [-1.514, -3.795, 19.302], [-0.001, -11.038, 19.75], [0.005, -6.931, 19.652], [0.005, -2.855, 19.688], [-3.046, -11.03, 19.748], [-3.036, -6.922, 19.645], [-3.036, -2.854, 19.688], [-6.073, -8.998, 20.447], [-6.066, -4.866, 20.413], [-6.065, -0.826, 20.515], [-3.042, -8.977, 20.408], [-3.032, -4.867, 20.414], [-3.046, -0.818, 20.516], [-4.547, -2.839, 21.205], [-4.575, -11.02, 21.231], [-4.544, -6.956, 21.1], [-1.514, -2.839, 21.192], [-1.521, -11.041, 21.186], [-1.516, -6.96, 21.087]]}, "structure_relaxed_in_r2scan": {"lattice_angstrom": [[-6.077, 0.0, 0.0], [0.0, -12.256, 0.0], [1.582, -5.817, 36.132]], "species": ["B", "B", "B", "B", "B", "B", "B", "B", "B", "B", "B", "B", "Ni", "Ni", "Ni", "Ni", "Ni", "Ni", "Ni", "Ni", "Ni", "Ni", "Ni", "Ni", "B", "B", "B", "O", "O", "Ga", "Ga", "O", "O", "Ga", "Ga", "O", "O", "O", "O", "Ga", "Ga", "Ga", "Ga", "O", "O", "O", "O", "O", "O", "O", "O", "Ga", "Ga", "Ga", "Ga", "O", "O", "O", "O", "Ga", "Ga", "Ga", "Ga", "O", "O", "O", "O", "O", "O", "O", "O", "Ga", "Ga", "Ga", "Ga", "O", "O", "O", "O", "Ga", "Ga", "Ga", "Ga", "O", "O", "O", "O", "O", "O", "O", "O", "Ga", "Ga", "Ga", "Ga", "O", "O", "O", "O", "Ga", "Ga", "Ga", "Ga", "O", "O", "O", "O", "O", "O", "O", "O", "Ga", "Ga", "Ga", "Ga", "O", "O", "O", "O", "Ga", "Ga", "Ga", "Ga", "O", "O", "O", "O", "O", "O", "O", "O", "Ga", "Ga", "Ga", "Ga", "O", "O", "O", "O", "Ga", "Ga", "Ga", "Ga", "O", "O", "O", "O", "O", "O", "O", "O", "Ga", "Ga", "Ga", "Ga", "O", "O", "O", "O", "Ga", "Ga", "Ga", "Ga", "O", "O", "O", "O", "O", "O", "O", "O", "Ga", "Ga", "Ga", "Ga", "O", "O", "O", "O", "Ga", "Ga", "Ga", "Ga", "O", "O", "O", "O", "B", "B", "B", "B", "B", "Ni", "Ni", "Ni", "Ni", "Ni", "Ni", "Ni", "Ni", "Ni", "Ni", "Ni", "Ni", "B", "B", "B", "B", "B", "B", "B", "B", "B", "B", "B", "B", "Ni", "Ni", "Ni", "Ni", "Ni", "Ni", "Ni", "Ni", "Ni", "Ni", "Ni", "Ni", "B", "B", "B", "B", "B", "B", "B", "B", "B", "B", "B", "B", "Ni", "Ni", "Ni", "Ni", "Ni", "Ni", "Ni", "Ni", "Ni", "Ni", "Ni", "Ni", "B", "B", "B", "B", "B", "B", "B", "B", "B", "B", "B", "B", "Ni", "Ni", "Ni", "Ni", "Ni", "Ni", "Ni", "Ni", "Ni", "Ni", "Ni", "Ni"], "cartesian_positions_angstrom": [[-3.12, -3.085, -14.196], [-3.098, -11.235, -14.214], [-3.097, -7.264, -14.155], [-0.051, -11.255, -14.195], [-0.062, -3.108, -14.152], [-0.059, -7.248, -14.095], [-1.582, -2.129, -13.898], [-4.62, -2.128, -13.869], [-1.556, -6.236, -13.787], [-4.638, -6.204, -13.756], [-4.611, -10.246, -13.782], [-1.572, -10.252, -13.782], [-1.592, -12.299, -13.366], [-4.595, -0.058, -13.354], [-4.616, -4.114, -13.257], [-1.647, -4.114, -13.119], [-1.581, -8.258, -13.072], [-4.6, -8.234, -13.055], [-3.078, -6.193, -12.537], [-0.075, -6.144, -12.438], [-3.095, -10.244, -12.486], [-0.048, -10.236, -12.481], [-0.088, -1.873, -12.438], [-3.04, -1.934, -12.407], [-4.601, -0.894, -11.545], [-1.555, -0.814, -11.547], [-2.18, -4.459, -11.259], [-2.899, -5.551, -10.707], [-6.067, -5.864, -10.556], [-1.537, -8.795, -10.637], [-4.579, -8.741, -10.61], [-4.59, -12.264, -10.503], [-1.561, -12.232, -10.49], [-0.028, -2.645, -10.295], [-3.238, -2.508, -10.211], [-0.013, -9.922, -10.193], [-3.071, -9.92, -10.197], [-1.631, -3.772, -10.085], [-4.632, -3.656, -9.711], [-4.569, -5.565, -9.479], [-0.026, -11.704, -9.391], [-3.072, -11.666, -9.38], [-1.415, -5.777, -9.334], [-4.509, -7.538, -8.981], [-1.535, -7.643, -8.937], [-0.05, -1.436, -8.758], [-3.064, -1.396, -8.721], [-3.013, -5.516, -8.111], [-4.586, -11.584, -8.088], [-1.537, -11.565, -8.087], [-6.066, -5.528, -8.01], [-3.046, -7.464, -7.526], [-6.05, -7.454, -7.468], [-1.531, -1.278, -7.415], [-4.581, -1.295, -7.409], [-1.525, -3.208, -7.139], [-6.068, -9.336, -7.188], [-3.051, -9.348, -7.19], [-4.552, -3.186, -7.013], [-3.037, -4.189, -6.791], [-6.078, -4.153, -6.759], [-1.521, -10.246, -6.779], [-4.561, -10.275, -6.772], [-4.54, -7.131, -6.3], [-3.045, -0.892, -6.244], [-1.522, -7.149, -6.307], [-0.013, -0.9, -6.247], [-4.559, -10.752, -5.02], [-3.033, -4.657, -5.022], [-1.518, -10.738, -5.026], [-0.005, -4.656, -5.008], [-4.557, -7.505, -4.484], [-3.038, -1.377, -4.484], [-1.519, -7.505, -4.484], [0.0, -1.377, -4.484], [-4.557, -2.371, -4.196], [-3.038, -8.498, -4.196], [-1.519, -2.371, -4.196], [0.0, -8.498, -4.196], [-4.557, -4.28, -3.866], [-3.038, -10.408, -3.866], [-1.519, -4.28, -3.866], [0.0, -10.408, -3.866], [-4.557, -6.171, -3.178], [-3.038, -0.043, -3.178], [-1.519, -6.171, -3.178], [0.0, -0.043, -3.178], [-4.557, -10.242, -2.462], [-3.038, -4.115, -2.462], [-1.519, -10.242, -2.462], [0.0, -4.115, -2.462], [-4.557, -12.133, -1.775], [-3.038, -6.005, -1.775], [-1.519, -12.133, -1.775], [0.0, -6.005, -1.775], [-4.557, -1.787, -1.445], [-3.038, -7.915, -1.445], [-1.519, -1.787, -1.445], [0.0, -7.915, -1.445], [-4.557, -8.908, -1.156], [-3.038, -2.78, -1.156], [-1.519, -8.908, -1.156], [0.0, -2.78, -1.156], [-4.557, -5.652, -0.616], [-3.038, -11.78, -0.616], [-1.519, -5.652, -0.616], [0.0, -11.78, -0.616], [-4.557, -9.376, 0.616], [-3.038, -3.248, 0.616], [-1.519, -9.376, 0.616], [0.0, -3.248, 0.616], [-4.557, -6.119, 1.156], [-3.038, -12.247, 1.156], [-1.519, -6.119, 1.156], [0.0, -12.247, 1.156], [-4.557, -0.985, 1.445], [-3.038, -7.113, 1.445], [-1.519, -0.985, 1.445], [0.0, -7.113, 1.445], [-4.557, -2.894, 1.775], [-3.038, -9.022, 1.775], [-1.519, -2.894, 1.775], [0.0, -9.022, 1.775], [-4.557, -4.785, 2.462], [-3.038, -10.913, 2.462], [-1.519, -4.785, 2.462], [0.0, -10.913, 2.462], [-4.557, -8.857, 3.178], [-3.038, -2.729, 3.178], [-1.519, -8.857, 3.178], [0.0, -2.729, 3.178], [-4.557, -10.747, 3.866], [-3.038, -4.619, 3.866], [-1.519, -10.747, 3.866], [0.0, -4.619, 3.866], [-4.557, -0.401, 4.196], [-3.038, -6.529, 4.196], [-1.519, -0.401, 4.196], [0.0, -6.529, 4.196], [-4.557, -7.522, 4.484], [-3.038, -1.394, 4.484], [-1.519, -7.522, 4.484], [0.0, -1.394, 4.484], [-4.557, -4.259, 5.002], [-3.038, -10.387, 5.023], [-1.52, -4.259, 5.002], [0.0, -10.392, 5.025], [-4.556, -8.002, 6.283], [-3.038, -1.798, 6.27], [-1.521, -8.002, 6.283], [0.0, -1.813, 6.26], [-4.556, -4.799, 6.738], [-1.521, -4.799, 6.738], [-3.038, -10.861, 6.787], [-6.076, -10.864, 6.793], [-3.038, -5.764, 7.045], [0.0, -5.761, 7.04], [-4.556, -11.818, 7.115], [-1.52, -11.818, 7.115], [-1.511, -1.457, 7.437], [-4.565, -1.457, 7.437], [-6.076, -7.636, 7.48], [-3.038, -7.637, 7.486], [-4.547, -3.426, 7.982], [-1.528, -3.426, 7.982], [0.0, -9.568, 8.149], [-3.038, -9.58, 8.164], [-3.038, -1.37, 8.84], [0.0, -1.379, 8.825], [-1.52, -7.515, 8.886], [-4.556, -7.515, 8.886], [-6.076, -3.333, 9.263], [-3.038, -3.344, 9.288], [-1.512, -9.464, 9.463], [-4.565, -9.464, 9.463], [-6.076, -5.187, 9.712], [-3.038, -5.193, 9.73], [-1.491, -11.32, 9.961], [-4.585, -11.32, 9.961], [-3.038, -0.118, 10.325], [-1.512, -6.143, 10.312], [-4.563, -6.143, 10.312], [-6.076, -0.176, 10.483], [-1.511, -3.068, 10.472], [-4.565, -3.068, 10.472], [-3.038, -8.967, 10.72], [0.0, -8.972, 10.705], [-1.459, -2.432, 11.638], [-4.616, -2.432, 11.639], [-3.038, -8.143, 11.821], [-0.0, -8.167, 11.829], [-3.038, -11.887, 12.49], [-3.038, -6.209, 12.423], [0.0, -6.245, 12.427], [0.0, -1.484, 12.552], [-3.037, -1.534, 12.522], [-3.039, -9.977, 12.842], [0.0, -9.87, 12.88], [-1.558, -7.942, 13.288], [-4.519, -7.942, 13.289], [-4.535, -3.531, 13.383], [-1.539, -3.531, 13.384], [-4.646, -11.801, 13.556], [-1.43, -11.801, 13.556], [-1.517, -5.669, 13.774], [-4.559, -5.668, 13.776], [-4.566, -9.83, 14.17], [-1.512, -9.83, 14.17], [-1.524, -1.577, 14.111], [-4.552, -1.576, 14.11], [-3.038, -4.764, 14.095], [0.001, -4.75, 14.084], [0.0, -0.657, 14.499], [-3.038, -0.611, 14.443], [-3.039, -8.806, 14.538], [-0.001, -8.785, 14.528], [-6.077, -6.743, 15.038], [-6.075, -2.649, 15.204], [-6.078, -10.86, 15.349], [-3.039, -6.747, 15.058], [-3.038, -2.633, 15.22], [-3.038, -10.883, 15.327], [-4.556, -0.627, 16.018], [-4.564, -8.742, 15.961], [-4.557, -4.731, 15.765], [-1.52, -0.628, 16.019], [-1.516, -8.741, 15.961], [-1.516, -4.73, 15.763], [-4.557, -10.828, 16.761], [-4.559, -6.714, 16.582], [-4.562, -2.692, 16.668], [-1.523, -10.828, 16.763], [-1.517, -6.713, 16.583], [-1.511, -2.692, 16.668], [-0.003, -9.866, 17.14], [0.001, -5.788, 16.931], [0.001, -1.726, 17.083], [-3.04, -9.869, 17.134], [-3.038, -5.785, 16.935], [-3.037, -1.721, 17.084], [-6.078, -7.825, 17.788], [-6.075, -3.786, 17.713], [-6.075, -11.958, 17.867], [-3.041, -7.824, 17.779], [-3.035, -3.779, 17.709], [-3.04, -11.95, 17.864], [-4.549, -1.722, 18.583], [-4.567, -9.849, 18.597], [-4.553, -5.777, 18.486], [-1.523, -1.721, 18.583], [-1.521, -9.848, 18.598], [-1.518, -5.778, 18.488], [-4.559, -11.922, 19.345], [-4.561, -7.817, 19.275], [-4.553, -3.774, 19.265], [-1.524, -11.931, 19.336], [-1.518, -7.822, 19.271], [-1.516, -3.778, 19.264], [-0.003, -10.972, 19.719], [0.003, -6.875, 19.657], [0.007, -2.833, 19.645], [-3.047, -10.961, 19.717], [-3.04, -6.868, 19.648], [-3.037, -2.834, 19.648], [-6.082, -8.951, 20.432], [-6.066, -4.848, 20.396], [-6.066, -0.76, 20.456], [-3.054, -8.929, 20.396], [-3.038, -4.847, 20.4], [-3.042, -0.746, 20.47], [-4.548, -2.771, 21.146], [-4.582, -10.956, 21.203], [-4.548, -6.89, 21.115], [-1.514, -2.77, 21.13], [-1.529, -10.967, 21.162], [-1.52, -6.887, 21.096]]}}], "notes_on_the_results": {"notes": ["at electron barriers under 0.31 eV the Fermi level is inside r²SCAN's own conduction band, whose electrons may hold the barrier up", "the search could add or remove atoms at the chemical potentials given, as if from a reservoir, and the interface energy includes what that gained; had the two crystals been their only source, with pure elements left over, the same cells would give 1.34 J/m², or less if those elements reacted in turn", "the valence edge is the highest level on the k-mesh, without spin–orbit coupling, so the gap and the hole barrier may be a little over this method's converged values"]}, "run_times": ["structure search with the learned potential PET-MAD, 8 runs (213 to 299 atoms): 1,086 to 1,894 s each on 16 vCPUs (AMD EPYC).", "r²SCAN relaxation, 4 runs (213 to 278 atoms): 369 to 792 s each on 16 vCPUs (AMD EPYC, Intel Xeon).", "r²SCAN single point (214 atoms): 966 s on 16 vCPUs (AMD EPYC).", "r²SCAN single point, 3 runs (213 to 278 atoms): 296 to 310 s each on 16 vCPUs (AMD EPYC, Intel Xeon)."]}